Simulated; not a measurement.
{"material": "TiN on CdZnTe₂(110)", "family": "semiconductors under one contact", "design": {"semiconductor": "CdZnTe2", "face": "(110)", "contact": "TiN"}, "name": "TiN on CdZnTe₂(110)", "semiconductor": "CdZnTe2", "semiconductor_face": "(110)", "contact": "TiN", "contact_structure": "rock salt", "contact_space_group": "Fm-3m", "spin": "none, so any magnetic order is left out", "terminating_element": null, "segregated_element": null, "method": "Periodic cells of alternating semiconductor and contact, each with two interfaces and its own orientation of the contact, which takes the strain. The learned potential PET-MAD chose each cell's endings and arrangement. Our DFT code then relaxed all but the semiconductor's middle in r²SCAN (PAW, 480 eV). A barrier joins r²SCAN's Fermi level to the bulk's HSE06 band edges through the electrostatic potential in that middle, with spin–orbit coupling in the valence edge. It and the interface energy are means of the cell's two interfaces. The interface energy is against the bulk semiconductor and the strained contact, whose strain energy is the learned potential's, at the chemical potentials given, which are in the middle of any range that is left free, and against the pure element for any added atoms. That with no reservoir has each cell at the potentials that favour it least, of those that the two crystals allow with the difference between the two mixed elements held as given. A relaxation has settled once its forces are under 0.12 eV/Å and the next step promises under 0.03 eV, or once they are under 0.35 eV/Å and two steps have gained under 0.03 eV.", "check_against_measurements": {"summary": "The calculated electron barriers were compared with 84 published values, for cleanly laid metals and a few silicides on 16 semiconductors, and their difference between two semiconductors under one contact was 0.42 eV off (root mean square), or 0.38 eV without two partly finished cases. Diamond, SiC, GaN and ZnO were then set aside, as their barriers had been 0.6 to 1.2 eV off in separate checks of changing the contact, and on the other eleven it was 0.30 eV off, against 0.58 eV for predicting none, with barriers that were 0.16 eV too low on average, and nearly 0.4 eV on ZnS, ZnTe and CdTe. The difference between two contacts on one III–V crystal was worse than predicting none, and so was that between two nitrides or other such compounds on Si or Ge. On Ge, counting a later comparison, six of the seven contacts that were calculated under 0.35 eV measure 0.49 to 0.60. The ordered alloys, InAs, GaSb, AlSb, AlP, BP, BAs, BeTe, CdSe, the polar faces of CdS, compound contacts on any of these but Si and Ge, hole barriers, interface energies and the effect of changing the face are unchecked.", "properties": {"electron barrier": {"bar": "missed, with an error in a change of 0.42 eV, against a bar of 0.40 and 1.50 for predicting no change, once two partly finished cases are counted", "least_change_taken_as_resolved": "0.45 eV"}}, "failed": {"a barrier's change between two contacts on one III–V crystal": "an error in a change of 0.22 eV, against a bar of 0.40 and 0.17 for predicting no change", "a barrier's change between two nitrides or other such compounds on Si or Ge": "an error in a change of 0.36 eV, against a bar of 0.40 and 0.26 for predicting no change"}}, "notes": ["every interface is clean and at 0 K; the search lets the outer 3 to 4 Å of each crystal mix, which for a reactive metal can take up most or all of the contact, as that may be only 11 Å thick", "the search is short and can miss the lowest arrangement, and the barriers have no image lowering or band bending", "the k-mesh is shifted to leave out the zone's centre, so states at a band's very edge aren't sampled; a negative barrier means that the Fermi level lies in the band, and its size is rough", "VASP supplied the band edges' small steps from the k-mesh to the true extrema, and the spin–orbit shift", "the two mixed elements' chemical potentials differ as the energies of formation of CdTe and ZnTe do, or as nearly as the contact allows", "CdZnTe₂ is an ordered crystal, which stands for the alloy with equal parts", "a parent compound's calculated gap is 0.2 to 0.4 eV too narrow, so this crystal's is probably narrower than the real alloy's"], "caution": "Some of these results are doubtful; see the notes after them.", "electron_barrier_eV": 0.44, "hole_barrier_eV": 1.03, "hse06_band_gap_eV": 1.48, "interface_energy_J_per_m2": 1.85, "interface_energy_with_no_reservoir_J_per_m2": 2.61, "values_are": "means over the cells", "cells_without_a_result": 0, "barrier_standard_error_eV": 0.14, "barrier_standard_error_is": "from the difference between a cell's two interfaces", "chemical_potentials_against_the_elements_eV": {"Cd": -0.56, "Zn": -0.56, "Te": -0.56, "Ti": -1.95, "N": -1.95}, "cells": [{"contact_face": "(100)", "contact_strains_percent": [0.1, -4.7], "area_angstrom2": 85.5, "formula": "Cd18N70Te39Ti70Zn19", "electron_barrier_eV": 0.77, "hole_barrier_eV": 0.71, "interface_energy_J_per_m2": 1.25, "k_mesh": [4, 2, 1], "largest_force_eV_per_angstrom": 0.028, "relaxation_settled": true, "thickest_mixed_layer_angstrom": 0.0, "contact_atoms": 140, "contact_atoms_over_3.6_angstrom_from_the_semiconductors": 118, "structure_from_the_learned_potential": {"lattice_angstrom": [[0.0, 6.376, 0.0], [-13.403, 0.0, 0.0], [0.493, 1.255, 45.62]], "species": ["N", "N", "N", "N", "N", "N", "Ti", "Ti", "N", "Ti", "N", "N", "Ti", "Ti", "Ti", "Ti", "N", "Ti", "Ti", "Ti", "Ti", "Ti", "Ti", "Ti", "Ti", "Ti", "N", "N", "Ti", "Ti", "Ti", "N", "N", "Ti", "N", "N", "N", "N", "N", "N", "Te", "Te", "Te", "Zn", "Zn", "Te", "Cd", "Cd", "Cd", "Te", "Te", "Zn", "Te", "Zn", "Te", "Zn", "Te", "Te", "Cd", "Te", "Cd", "Te", "Cd", "Zn", "Te", "Zn", "Te", "Zn", "Te", "Te", "Cd", "Te", "Cd", "Te", "Cd", "Zn", "Te", "Zn", "Te", "Zn", "Te", "Te", "Cd", "Te", "Cd", "Te", "Cd", "Zn", "Te", "Zn", "Te", "Zn", "Te", "Te", "Cd", "Te", "Cd", "Te", "Cd", "Zn", "Zn", "Te", "Te", "Te", "Zn", "Te", "Te", "Cd", "Cd", "Cd", "Te", "Zn", "Zn", "Te", "Te", "Te", "N", "N", "N", "N", "N", "N", "N", "Ti", "N", "Ti", "Ti", "Ti", "N", "N", "Ti", "Ti", "Ti", "Ti", "Ti", "Ti", "Ti", "Ti", "Ti", "N", "Ti", "Ti", "Ti", "Ti", "N", "N", "Ti", "N", "Ti", "Ti", "N", "N", "N", "N", "N", "N", "N", "N", "N", "N", "N", "N", "N", "N", "N", "N", "Ti", "Ti", "Ti", "Ti", "Ti", "Ti", "Ti", "Ti", "Ti", "Ti", "N", "N", "N", "N", "N", "N", "N", "N", "N", "N", "Ti", "Ti", "Ti", "Ti", "Ti", "Ti", "Ti", "Ti", "Ti", "Ti", "N", "N", "N", "N", "N", "N", "N", "N", "N", "N", "Ti", "Ti", "Ti", "Ti", "Ti", "Ti", "Ti", "Ti", "Ti", "Ti"], "cartesian_positions_angstrom": [[-7.142, 5.253, -17.419], [-9.819, 3.985, -17.414], [-4.456, 0.144, -17.403], [-8.477, 1.429, -17.413], [-0.436, 5.252, -17.393], [-3.116, 3.979, -17.393], [-6.462, 0.8, -17.462], [-7.802, 3.336, -17.452], [-1.782, 1.429, -17.37], [-10.5, 2.067, -17.446], [-5.8, 2.702, -17.381], [-11.164, 0.155, -17.376], [-9.162, 5.903, -17.443], [-5.135, 4.598, -17.432], [-2.443, 5.901, -17.424], [-3.797, 2.066, -17.427], [-12.498, 2.708, -17.364], [-1.1, 3.325, -17.412], [-11.833, 4.619, -17.414], [-13.174, 0.805, -17.409], [-7.147, 5.252, -15.41], [-0.44, 5.253, -15.397], [-9.81, 3.99, -15.407], [-4.47, 0.146, -15.398], [-3.119, 3.976, -15.385], [-8.468, 1.43, -15.384], [-6.466, 0.77, -15.353], [-10.449, 2.086, -15.337], [-11.15, 0.167, -15.289], [-1.796, 1.43, -15.263], [-12.482, 2.704, -15.237], [-13.187, 0.784, -15.248], [-3.808, 2.067, -15.25], [-5.804, 2.696, -15.228], [-7.822, 3.349, -15.242], [-2.451, 5.88, -15.228], [-1.1, 3.35, -15.196], [-5.135, 4.616, -15.191], [-9.136, 5.903, -15.194], [-11.822, 4.627, -15.178], [-11.515, 1.665, -12.528], [-6.464, 1.839, -12.47], [-2.225, 1.456, -12.3], [-4.519, 0.428, -11.615], [-0.028, 0.352, -11.506], [-8.954, 5.108, -10.233], [-10.906, 3.161, -10.107], [-2.248, 3.287, -10.058], [-6.896, 3.271, -10.054], [-4.527, 4.907, -9.899], [-13.314, 4.8, -9.861], [-8.942, -0.105, -7.885], [-11.144, 1.469, -7.845], [-4.488, 0.075, -7.735], [-6.739, 1.486, -7.849], [-13.387, 0.047, -7.745], [-2.233, 1.496, -7.851], [-8.936, 4.912, -5.585], [-11.169, 3.188, -5.585], [-4.468, 4.912, -5.585], [-6.702, 3.188, -5.585], [-13.403, 4.912, -5.585], [-2.234, 3.188, -5.585], [-8.936, 0.0, -3.351], [-11.169, 1.464, -3.351], [-4.468, 0.0, -3.351], [-6.702, 1.464, -3.351], [-13.403, 0.0, -3.351], [-2.234, 1.464, -3.351], [-8.936, 4.912, -1.117], [-11.169, 3.188, -1.117], [-4.468, 4.912, -1.117], [-6.702, 3.188, -1.117], [-13.403, 4.912, -1.117], [-2.234, 3.188, -1.117], [-8.936, 0.0, 1.117], [-11.169, 1.464, 1.117], [-4.468, 0.0, 1.117], [-6.702, 1.464, 1.117], [-13.403, 0.0, 1.117], [-2.234, 1.464, 1.117], [-8.936, 4.912, 3.351], [-11.169, 3.188, 3.351], [-4.468, 4.912, 3.351], [-6.702, 3.188, 3.351], [-13.403, 4.912, 3.351], [-2.234, 3.188, 3.351], [-8.936, 0.0, 5.585], [-11.169, 1.464, 5.585], [-4.468, 0.0, 5.585], [-6.702, 1.464, 5.585], [-13.403, 0.0, 5.585], [-2.234, 1.464, 5.585], [-8.91, 4.885, 7.767], [-11.162, 3.192, 7.819], [-4.458, 4.907, 7.817], [-6.659, 3.156, 7.849], [-13.414, 4.892, 7.781], [-2.253, 3.153, 7.851], [-0.002, 0.042, 9.942], [-8.911, 0.012, 9.939], [-6.664, 1.434, 10.086], [-11.155, 1.47, 10.063], [-2.256, 1.453, 10.099], [-4.459, 6.244, 10.128], [-8.832, 4.768, 12.061], [-0.036, 4.876, 12.111], [-2.403, 3.244, 12.304], [-11.164, 3.248, 12.288], [-6.428, 3.133, 12.346], [-4.469, 5.075, 12.47], [-8.942, 0.322, 13.707], [-0.031, 0.402, 13.827], [-11.137, 1.418, 14.526], [-1.977, 1.801, 14.706], [-7.024, 1.624, 14.748], [-7.314, 4.604, 17.396], [-4.627, 5.881, 17.414], [-0.627, 4.593, 17.419], [-9.997, 3.326, 17.422], [-11.347, 5.858, 17.457], [-3.312, 3.326, 17.466], [-12.704, 2.044, 17.481], [-1.295, 2.675, 17.465], [-8.681, 0.76, 17.476], [-7.974, 2.681, 17.463], [-10.694, 1.408, 17.493], [-6.642, 0.144, 17.512], [-5.941, 2.063, 17.556], [-1.957, 0.748, 17.584], [-3.956, 1.407, 17.605], [-12.014, 3.954, 17.618], [-13.364, 0.122, 17.631], [-5.3, 3.968, 17.631], [-9.336, 5.23, 17.623], [-2.637, 5.23, 17.639], [-8.665, 0.781, 19.632], [-7.325, 4.595, 19.632], [-9.995, 3.301, 19.637], [-7.989, 2.684, 19.585], [-12.691, 2.042, 19.658], [-11.337, 5.877, 19.653], [-0.626, 4.575, 19.662], [-4.653, 5.88, 19.663], [-6.656, 0.131, 19.596], [-1.291, 2.679, 19.612], [-5.99, 2.042, 19.667], [-10.676, 1.406, 19.598], [-3.293, 3.312, 19.676], [-1.953, 0.776, 19.691], [-9.331, 5.229, 19.617], [-12.01, 3.956, 19.625], [-3.968, 1.406, 19.633], [-13.35, 0.121, 19.634], [-5.31, 3.962, 19.635], [-2.634, 5.23, 19.646], [-11.34, 5.869, 21.799], [-10.0, 3.319, 21.786], [-8.661, 0.768, 21.786], [-0.617, 4.593, 21.805], [-12.68, 2.043, 21.804], [-4.64, 5.87, 21.802], [-3.298, 3.319, 21.81], [-1.958, 0.768, 21.82], [-7.321, 4.594, 21.783], [-5.981, 2.044, 21.801], [-1.289, 2.682, 21.762], [-13.352, 0.132, 21.755], [-12.013, 3.955, 21.743], [-3.97, 1.407, 21.756], [-2.629, 5.23, 21.761], [-7.993, 2.681, 21.735], [-6.654, 0.132, 21.737], [-5.312, 3.958, 21.749], [-10.671, 1.407, 21.738], [-9.332, 5.233, 21.735], [-12.008, 3.958, 23.925], [-10.669, 1.406, 23.919], [-9.329, 5.232, 23.912], [-1.285, 2.683, 23.934], [-13.348, 0.131, 23.932], [-5.308, 3.958, 23.92], [-3.966, 1.406, 23.927], [-2.626, 5.233, 23.934], [-7.99, 2.682, 23.909], [-6.649, 0.131, 23.912], [-1.956, 0.769, 23.933], [-0.615, 4.595, 23.933], [-12.68, 2.045, 23.93], [-4.639, 5.87, 23.926], [-3.296, 3.32, 23.93], [-8.662, 0.77, 23.915], [-7.32, 4.596, 23.915], [-5.981, 2.045, 23.919], [-11.34, 5.871, 23.928], [-10.001, 3.32, 23.917], [-12.678, 2.046, 26.056], [-11.339, 5.872, 26.055], [-10.0, 3.321, 26.034], [-1.955, 0.77, 26.054], [-0.614, 4.596, 26.059], [-5.977, 2.045, 26.029], [-4.636, 5.87, 26.048], [-3.295, 3.321, 26.05], [-8.659, 0.77, 26.037], [-7.318, 4.596, 26.032], [-2.627, 5.233, 26.114], [-1.284, 2.684, 26.115], [-13.349, 0.134, 26.114], [-5.308, 3.959, 26.091], [-3.968, 1.409, 26.103], [-9.331, 5.235, 26.094], [-7.99, 2.684, 26.089], [-6.649, 0.131, 26.089], [-12.01, 3.959, 26.109], [-10.672, 1.41, 26.105]]}, "structure_relaxed_in_r2scan": {"lattice_angstrom": [[0.0, 6.376, 0.0], [-13.403, 0.0, 0.0], [0.473, 1.255, 45.62]], "species": ["N", "N", "N", "N", "N", "N", "Ti", "Ti", "N", "Ti", "N", "N", "Ti", "Ti", "Ti", "Ti", "N", "Ti", "Ti", "Ti", "Ti", "Ti", "Ti", "Ti", "Ti", "Ti", "N", "N", "Ti", "Ti", "Ti", "N", "N", "Ti", "N", "N", "N", "N", "N", "N", "Te", "Te", "Te", "Zn", "Zn", "Te", "Cd", "Cd", "Cd", "Te", "Te", "Zn", "Te", "Zn", "Te", "Zn", "Te", "Te", "Cd", "Te", "Cd", "Te", "Cd", "Zn", "Te", "Zn", "Te", "Zn", "Te", "Te", "Cd", "Te", "Cd", "Te", "Cd", "Zn", "Te", "Zn", "Te", "Zn", "Te", "Te", "Cd", "Te", "Cd", "Te", "Cd", "Zn", "Te", "Zn", "Te", "Zn", "Te", "Te", "Cd", "Te", "Cd", "Te", "Cd", "Zn", "Zn", "Te", "Te", "Te", "Zn", "Te", "Te", "Cd", "Cd", "Cd", "Te", "Zn", "Zn", "Te", "Te", "Te", "N", "N", "N", "N", "N", "N", "N", "Ti", "N", "Ti", "Ti", "Ti", "N", "N", "Ti", "Ti", "Ti", "Ti", "Ti", "Ti", "Ti", "Ti", "Ti", "N", "Ti", "Ti", "Ti", "Ti", "N", "N", "Ti", "N", "Ti", "Ti", "N", "N", "N", "N", "N", "N", "N", "N", "N", "N", "N", "N", "N", "N", "N", "N", "Ti", "Ti", "Ti", "Ti", "Ti", "Ti", "Ti", "Ti", "Ti", "Ti", "N", "N", "N", "N", "N", "N", "N", "N", "N", "N", "Ti", "Ti", "Ti", "Ti", "Ti", "Ti", "Ti", "Ti", "Ti", "Ti", "N", "N", "N", "N", "N", "N", "N", "N", "N", "N", "Ti", "Ti", "Ti", "Ti", "Ti", "Ti", "Ti", "Ti", "Ti", "Ti"], "cartesian_positions_angstrom": [[-7.117, 5.25, -17.409], [-9.795, 3.978, -17.402], [-4.432, 0.143, -17.411], [-8.457, 1.425, -17.412], [-0.413, 5.25, -17.384], [-3.09, 3.976, -17.394], [-6.437, 0.796, -17.426], [-7.78, 3.328, -17.402], [-1.755, 1.424, -17.389], [-10.479, 2.059, -17.402], [-5.775, 2.7, -17.402], [-11.139, 0.149, -17.384], [-9.132, 5.9, -17.395], [-5.108, 4.6, -17.397], [-2.414, 5.899, -17.387], [-3.772, 2.063, -17.392], [-12.474, 2.703, -17.377], [-1.074, 3.318, -17.375], [-11.811, 4.613, -17.376], [-13.142, 0.801, -17.371], [-7.116, 5.246, -15.372], [-0.408, 5.247, -15.357], [-9.797, 3.986, -15.368], [-4.438, 0.15, -15.379], [-3.107, 3.972, -15.359], [-8.431, 1.424, -15.34], [-6.442, 0.768, -15.364], [-10.429, 2.078, -15.343], [-11.121, 0.165, -15.276], [-1.769, 1.431, -15.259], [-12.462, 2.688, -15.231], [-13.164, 0.779, -15.264], [-3.783, 2.062, -15.278], [-5.789, 2.694, -15.248], [-7.794, 3.344, -15.266], [-2.43, 5.877, -15.245], [-1.08, 3.343, -15.227], [-5.11, 4.614, -15.212], [-9.116, 5.893, -15.225], [-11.8, 4.619, -15.205], [-11.523, 1.66, -12.514], [-6.57, 1.793, -12.487], [-2.273, 1.474, -12.306], [-4.577, 0.459, -11.631], [-0.063, 0.41, -11.493], [-8.965, 5.086, -10.248], [-10.943, 3.16, -10.113], [-2.269, 3.292, -10.051], [-6.902, 3.248, -10.072], [-4.553, 4.911, -9.927], [-13.339, 4.813, -9.886], [-8.953, -0.119, -7.897], [-11.151, 1.469, -7.848], [-4.507, 0.069, -7.746], [-6.754, 1.483, -7.849], [-13.396, 0.046, -7.756], [-2.248, 1.492, -7.848], [-8.936, 4.912, -5.585], [-11.169, 3.188, -5.585], [-4.468, 4.912, -5.585], [-6.702, 3.188, -5.585], [-13.403, 4.912, -5.585], [-2.234, 3.188, -5.585], [-8.936, 0.0, -3.351], [-11.169, 1.464, -3.351], [-4.468, 0.0, -3.351], [-6.702, 1.464, -3.351], [-13.403, 0.0, -3.351], [-2.234, 1.464, -3.351], [-8.936, 4.912, -1.117], [-11.169, 3.188, -1.117], [-4.468, 4.912, -1.117], [-6.702, 3.188, -1.117], [-13.403, 4.912, -1.117], [-2.234, 3.188, -1.117], [-8.936, 0.0, 1.117], [-11.169, 1.464, 1.117], [-4.468, 0.0, 1.117], [-6.702, 1.464, 1.117], [-13.403, 0.0, 1.117], [-2.234, 1.464, 1.117], [-8.936, 4.912, 3.351], [-11.169, 3.188, 3.351], [-4.468, 4.912, 3.351], [-6.702, 3.188, 3.351], [-13.403, 4.912, 3.351], [-2.234, 3.188, 3.351], [-8.936, 0.0, 5.585], [-11.169, 1.464, 5.585], [-4.468, 0.0, 5.585], [-6.702, 1.464, 5.585], [-13.403, 0.0, 5.585], [-2.234, 1.464, 5.585], [-8.923, 4.889, 7.776], [-11.175, 3.196, 7.817], [-4.472, 4.908, 7.824], [-6.674, 3.155, 7.855], [-13.426, 4.894, 7.786], [-2.268, 3.156, 7.851], [-0.03, 0.041, 9.952], [-8.933, 0.014, 9.952], [-6.684, 1.437, 10.097], [-11.18, 1.473, 10.063], [-2.28, 1.455, 10.1], [-4.481, 6.236, 10.143], [-8.869, 4.792, 12.095], [-0.07, 4.89, 12.143], [-2.42, 3.234, 12.314], [-11.196, 3.259, 12.278], [-6.475, 3.144, 12.353], [-4.49, 5.062, 12.491], [-8.986, 0.383, 13.71], [-0.094, 0.434, 13.854], [-11.194, 1.448, 14.533], [-2.082, 1.77, 14.719], [-7.044, 1.629, 14.741], [-7.305, 4.596, 17.431], [-4.62, 5.869, 17.448], [-0.614, 4.591, 17.438], [-9.99, 3.32, 17.454], [-11.339, 5.854, 17.474], [-3.298, 3.322, 17.496], [-12.692, 2.038, 17.508], [-1.292, 2.671, 17.478], [-8.67, 0.756, 17.493], [-7.968, 2.666, 17.457], [-10.679, 1.408, 17.49], [-6.626, 0.142, 17.505], [-5.934, 2.055, 17.566], [-1.946, 0.745, 17.594], [-3.935, 1.401, 17.565], [-12.016, 3.948, 17.587], [-13.346, 0.125, 17.608], [-5.302, 3.964, 17.593], [-9.318, 5.223, 17.584], [-2.621, 5.223, 17.598], [-8.648, 0.779, 19.599], [-7.318, 4.59, 19.603], [-9.983, 3.296, 19.604], [-7.98, 2.68, 19.602], [-12.68, 2.041, 19.623], [-11.324, 5.875, 19.616], [-0.614, 4.576, 19.625], [-4.638, 5.876, 19.617], [-6.644, 0.126, 19.608], [-1.28, 2.677, 19.633], [-5.982, 2.038, 19.627], [-10.664, 1.402, 19.618], [-3.285, 3.306, 19.631], [-1.941, 0.775, 19.655], [-9.322, 5.228, 19.613], [-11.998, 3.954, 19.622], [-3.962, 1.402, 19.636], [-13.341, 0.121, 19.641], [-5.301, 3.956, 19.628], [-2.622, 5.228, 19.634], [-11.331, 5.866, 21.779], [-9.994, 3.316, 21.77], [-8.652, 0.765, 21.772], [-0.61, 4.59, 21.785], [-12.672, 2.04, 21.784], [-4.633, 5.866, 21.782], [-3.291, 3.314, 21.784], [-1.95, 0.764, 21.796], [-7.313, 4.591, 21.77], [-5.974, 2.04, 21.778], [-1.279, 2.678, 21.812], [-13.34, 0.126, 21.772], [-12.002, 3.952, 21.772], [-3.961, 1.402, 21.778], [-2.62, 5.226, 21.785], [-7.987, 2.679, 21.776], [-6.646, 0.128, 21.775], [-5.306, 3.954, 21.782], [-10.66, 1.404, 21.788], [-9.321, 5.227, 21.762], [-12.003, 3.953, 23.92], [-10.663, 1.402, 23.923], [-9.324, 5.23, 23.917], [-1.278, 2.679, 23.934], [-13.343, 0.128, 23.932], [-5.302, 3.955, 23.913], [-3.962, 1.402, 23.928], [-2.62, 5.227, 23.933], [-7.984, 2.678, 23.919], [-6.643, 0.126, 23.919], [-1.95, 0.763, 23.927], [-0.608, 4.592, 23.93], [-12.67, 2.04, 23.928], [-4.633, 5.865, 23.926], [-3.288, 3.318, 23.924], [-8.655, 0.763, 23.92], [-7.314, 4.593, 23.917], [-5.974, 2.039, 23.92], [-11.333, 5.866, 23.925], [-9.995, 3.318, 23.923], [-12.672, 2.042, 26.077], [-11.334, 5.867, 26.074], [-9.996, 3.318, 26.063], [-1.949, 0.765, 26.076], [-0.61, 4.593, 26.077], [-5.973, 2.041, 26.054], [-4.632, 5.866, 26.065], [-3.29, 3.316, 26.067], [-8.655, 0.766, 26.064], [-7.314, 4.591, 26.059], [-2.619, 5.228, 26.081], [-1.277, 2.678, 26.057], [-13.341, 0.128, 26.092], [-5.302, 3.954, 26.041], [-3.96, 1.402, 26.079], [-9.327, 5.23, 26.069], [-7.984, 2.678, 26.063], [-6.644, 0.127, 26.062], [-12.006, 3.956, 26.067], [-10.666, 1.404, 26.062]]}}, {"contact_face": "(111)", "contact_strains_percent": [-0.5, -1.6], "area_angstrom2": 114.0, "formula": "Cd21N76Te48Ti89Zn22", "electron_barrier_eV": 0.15, "hole_barrier_eV": 1.33, "interface_energy_J_per_m2": 1.95, "rough_electron_barriers_at_the_semiconductors_upper_and_lower_faces_from_the_field_in_its_middle_eV": [0.07, 0.22], "depth_of_the_deepest_atom_whose_bonding_differs_from_the_bulks_angstrom": 4.8, "k_mesh": [4, 2, 1], "largest_force_eV_per_angstrom": 0.046, "relaxation_settled": true, "thickest_mixed_layer_angstrom": 0.0, "contact_atoms": 165, "contact_atoms_over_3.6_angstrom_from_the_semiconductors": 124, "structure_from_the_learned_potential": {"lattice_angstrom": [[-8.936, 0.0, 0.0], [-4.468, -12.753, 0.0], [-2.415, -2.108, 39.775]], "species": ["Ti", "Ti", "Ti", "Ti", "Ti", "Ti", "Ti", "Ti", "Ti", "Ti", "Ti", "Ti", "Ti", "Ti", "Ti", "N", "N", "N", "N", "N", "N", "N", "N", "N", "N", "N", "N", "N", "N", "N", "Ti", "Ti", "Ti", "Ti", "Ti", "Ti", "Ti", "Ti", "Ti", "Ti", "Ti", "Ti", "Ti", "Ti", "N", "Te", "Te", "Zn", "Te", "Zn", "Zn", "Te", "Zn", "Te", "Te", "Te", "Te", "Te", "Cd", "Cd", "Cd", "Cd", "Zn", "Te", "Zn", "Te", "Zn", "Te", "Zn", "Te", "Te", "Cd", "Te", "Cd", "Te", "Cd", "Te", "Cd", "Zn", "Te", "Zn", "Te", "Zn", "Te", "Zn", "Te", "Te", "Cd", "Te", "Cd", "Te", "Cd", "Te", "Cd", "Zn", "Te", "Zn", "Te", "Zn", "Te", "Zn", "Te", "Te", "Cd", "Te", "Cd", "Te", "Cd", "Te", "Cd", "Zn", "Te", "Zn", "Te", "Zn", "Te", "Zn", "Te", "Te", "Cd", "Te", "Cd", "Te", "Cd", "Te", "Cd", "Cd", "Te", "Te", "Te", "Zn", "Zn", "Te", "Te", "Te", "Te", "Ti", "Ti", "Ti", "Ti", "Ti", "Ti", "Ti", "Ti", "Ti", "Ti", "Ti", "Ti", "Ti", "Ti", "Ti", "N", "N", "N", "N", "N", "N", "N", "N", "N", "N", "N", "N", "N", "N", "N", "Ti", "Ti", "Ti", "Ti", "Ti", "Ti", "Ti", "Ti", "Ti", "Ti", "Ti", "Ti", "Ti", "Ti", "Ti", "N", "N", "N", "N", "N", "N", "N", "N", "N", "N", "N", "N", "N", "N", "N", "Ti", "Ti", "Ti", "Ti", "Ti", "Ti", "Ti", "Ti", "Ti", "Ti", "Ti", "Ti", "Ti", "Ti", "Ti", "N", "N", "N", "N", "N", "N", "N", "N", "N", "N", "N", "N", "N", "N", "N", "Ti", "Ti", "Ti", "Ti", "Ti", "Ti", "Ti", "Ti", "Ti", "Ti", "Ti", "Ti", "Ti", "Ti", "Ti", "N", "N", "N", "N", "N", "N", "N", "N", "N", "N", "N", "N", "N", "N", "N"], "cartesian_positions_angstrom": [[-6.68, -6.975, -17.14], [-9.698, -12.138, -17.158], [-12.6, -12.136, -17.165], [-9.667, -1.916, -17.105], [-6.673, -1.912, -17.097], [-3.679, -7.027, -17.07], [-11.136, -9.574, -17.094], [-5.175, -4.465, -17.078], [-6.657, -12.085, -17.103], [-9.668, -7.024, -17.064], [-3.686, -1.932, -17.078], [-8.129, -9.584, -17.086], [-8.181, -4.461, -17.064], [-2.215, -4.46, -17.048], [-5.22, -9.577, -17.082], [-8.183, -11.304, -16.015], [-5.163, -11.283, -15.97], [-5.184, -1.065, -15.932], [-6.668, -8.72, -15.924], [-8.179, -1.058, -15.897], [-5.189, -6.166, -15.88], [-6.671, -3.588, -15.891], [-11.13, -11.258, -15.899], [-2.204, -1.035, -15.877], [-9.635, -8.766, -15.885], [-8.165, -6.171, -15.868], [-3.71, -8.769, -15.877], [-11.145, -6.193, -15.824], [-3.686, -3.61, -15.824], [-9.66, -3.598, -15.815], [-5.222, -7.868, -14.825], [-8.118, -7.892, -14.817], [-3.718, -0.17, -14.815], [-12.67, -10.507, -14.81], [-6.653, -0.18, -14.766], [-3.692, -5.334, -14.716], [-9.546, -10.482, -14.76], [-6.678, -5.287, -14.742], [-9.675, -5.358, -14.694], [-0.734, -0.213, -14.726], [-5.173, -2.72, -14.713], [-11.141, -7.971, -14.685], [-8.224, -2.688, -14.65], [-2.117, -2.695, -14.61], [-9.624, -1.772, -13.563], [-7.02, -11.148, -12.999], [-6.676, -7.155, -12.686], [-5.277, -0.762, -12.594], [-11.147, -10.02, -12.618], [-9.64, -7.243, -12.545], [-3.726, -7.24, -12.546], [-6.616, -3.647, -12.565], [-8.062, -0.716, -12.533], [-2.296, -4.522, -12.484], [-4.492, -1.315, -10.062], [-8.914, -1.327, -10.056], [-8.983, -7.873, -9.986], [-4.465, -7.916, -9.997], [-2.238, -2.984, -10.021], [-6.776, -9.705, -10.3], [-11.179, -9.523, -9.676], [-6.697, -3.004, -9.679], [-8.981, -6.365, -7.784], [-11.166, -11.396, -7.717], [-4.434, -6.392, -7.804], [-6.7, -11.226, -7.896], [-4.406, 0.025, -7.77], [-6.703, -4.979, -7.789], [-8.986, 0.022, -7.771], [-2.247, -4.862, -7.902], [-8.936, -7.841, -5.585], [-11.169, -9.564, -5.585], [-4.468, -7.841, -5.585], [-6.702, -9.564, -5.585], [-4.468, -1.464, -5.585], [-6.702, -3.188, -5.585], [-8.936, -1.464, -5.585], [-2.234, -3.188, -5.585], [-8.936, -6.376, -3.351], [-11.169, -11.288, -3.351], [-4.468, -6.376, -3.351], [-6.702, -11.288, -3.351], [-4.468, 0.0, -3.351], [-6.702, -4.912, -3.351], [-8.936, 0.0, -3.351], [-2.234, -4.912, -3.351], [-8.936, -7.841, -1.117], [-11.169, -9.564, -1.117], [-4.468, -7.841, -1.117], [-6.702, -9.564, -1.117], [-4.468, -1.464, -1.117], [-6.702, -3.188, -1.117], [-8.936, -1.464, -1.117], [-2.234, -3.188, -1.117], [-8.936, -6.376, 1.117], [-11.169, -11.288, 1.117], [-4.468, -6.376, 1.117], [-6.702, -11.288, 1.117], [-4.468, 0.0, 1.117], [-6.702, -4.912, 1.117], [-8.936, 0.0, 1.117], [-2.234, -4.912, 1.117], [-8.936, -7.841, 3.351], [-11.169, -9.564, 3.351], [-4.468, -7.841, 3.351], [-6.702, -9.564, 3.351], [-4.468, -1.464, 3.351], [-6.702, -3.188, 3.351], [-8.936, -1.464, 3.351], [-2.234, -3.188, 3.351], [-8.936, -6.376, 5.585], [-11.169, -11.288, 5.585], [-4.468, -6.376, 5.585], [-6.702, -11.288, 5.585], [-4.468, 0.0, 5.585], [-6.702, -4.912, 5.585], [-8.936, 0.0, 5.585], [-2.234, -4.912, 5.585], [-8.903, -7.732, 7.727], [-11.219, -9.174, 7.412], [-4.532, -7.564, 7.925], [-6.685, -9.34, 7.575], [-4.511, -1.479, 7.885], [-6.592, -3.377, 7.854], [-8.79, -1.612, 7.754], [-2.229, -3.093, 7.705], [-7.942, -1.572, 10.51], [-3.133, -3.868, 10.594], [-7.269, -4.765, 10.601], [-10.59, -11.652, 10.639], [-4.847, -6.77, 10.686], [-4.644, -1.385, 10.661], [-7.719, -9.716, 10.642], [-10.408, -6.851, 10.713], [-4.357, -9.744, 10.72], [-1.762, -0.215, 10.746], [-6.107, -10.821, 12.725], [-3.137, -5.705, 12.741], [-9.033, -5.674, 12.753], [-6.126, -0.611, 12.8], [-4.622, -3.114, 12.794], [-1.62, -3.12, 12.776], [-9.086, -10.798, 12.817], [-6.101, -5.732, 12.85], [-7.596, -3.147, 12.84], [-7.594, -8.237, 12.849], [-12.063, -10.818, 12.884], [-4.638, -8.251, 12.91], [-10.576, -8.27, 12.908], [-0.169, -0.592, 12.925], [-3.171, -0.574, 12.951], [-1.642, -4.85, 13.908], [-4.608, -4.856, 13.95], [-3.135, -2.314, 13.971], [-3.12, -7.403, 13.982], [-9.101, -7.4, 13.977], [-6.115, -2.303, 13.996], [-7.587, -9.939, 13.998], [-12.067, -12.505, 14.02], [-9.122, -12.493, 14.017], [-10.579, -9.984, 14.017], [-7.592, -4.849, 14.015], [-9.084, -2.296, 14.017], [-4.636, -9.972, 14.035], [-6.115, -7.41, 14.036], [-6.123, -12.48, 14.054], [-3.131, -4.012, 15.16], [-9.106, -4.01, 15.166], [-6.095, -4.012, 15.184], [-10.579, -6.532, 15.182], [-7.614, -6.555, 15.189], [-4.604, -6.545, 15.204], [-10.579, -11.665, 15.22], [-4.638, -1.466, 15.21], [-6.115, -9.114, 15.219], [-7.592, -1.456, 15.214], [-7.611, -11.636, 15.219], [-9.098, -9.114, 15.22], [-1.656, -1.471, 15.215], [-4.631, -11.652, 15.236], [-3.129, -9.107, 15.234], [-12.068, -10.808, 16.482], [-6.115, -10.806, 16.481], [-0.156, -0.615, 16.472], [-9.093, -10.804, 16.478], [-3.137, -0.608, 16.467], [-1.645, -3.169, 16.447], [-6.109, -0.614, 16.473], [-4.615, -3.17, 16.448], [-3.126, -5.705, 16.449], [-7.597, -3.169, 16.453], [-6.108, -5.711, 16.458], [-4.62, -8.254, 16.47], [-9.09, -5.706, 16.454], [-7.602, -8.256, 16.468], [-10.576, -8.246, 16.46], [-6.115, -12.51, 17.728], [-9.092, -12.51, 17.729], [-3.136, -2.32, 17.714], [-12.069, -12.512, 17.732], [-6.108, -2.319, 17.719], [-4.619, -4.866, 17.717], [-9.091, -2.318, 17.716], [-7.601, -4.866, 17.715], [-6.111, -7.408, 17.729], [-1.646, -4.864, 17.71], [-9.092, -7.406, 17.724], [-7.602, -9.955, 17.736], [-3.132, -7.406, 17.725], [-10.581, -9.954, 17.735], [-4.624, -9.955, 17.74], [-4.621, -11.666, 18.946], [-7.6, -11.665, 18.946], [-1.646, -1.472, 18.927], [-10.578, -11.662, 18.946], [-4.619, -1.474, 18.936], [-3.132, -4.025, 18.934], [-7.596, -1.474, 18.928], [-6.107, -4.026, 18.934], [-4.62, -6.568, 18.946], [-9.09, -4.026, 18.927], [-7.598, -6.563, 18.943], [-6.111, -9.11, 18.955], [-10.58, -6.562, 18.942], [-9.089, -9.107, 18.951], [-3.132, -9.107, 18.952], [-3.132, -0.625, 20.154], [-6.111, -0.623, 20.151], [-4.621, -3.178, 20.16], [-0.156, -0.63, 20.144], [-7.602, -3.177, 20.145], [-6.106, -5.722, 20.167], [-1.645, -3.176, 20.147], [-9.092, -5.722, 20.16], [-7.602, -8.26, 20.171], [-3.138, -5.722, 20.17], [-10.58, -8.259, 20.171], [-9.09, -10.816, 20.167], [-4.622, -8.265, 20.177], [-12.066, -10.817, 20.169], [-6.116, -10.82, 20.17], [-6.105, -12.527, 21.402], [-9.085, -12.525, 21.398], [-3.126, -2.333, 21.4], [-12.07, -12.528, 21.398], [-6.111, -2.337, 21.399], [-4.622, -4.883, 21.43], [-9.09, -2.349, 21.372], [-7.594, -4.877, 21.42], [-6.103, -7.422, 21.443], [-1.647, -4.877, 21.422], [-9.092, -7.392, 21.422], [-7.596, -9.96, 21.418], [-3.138, -7.42, 21.448], [-10.581, -9.961, 21.42], [-4.619, -9.975, 21.43]]}, "structure_relaxed_in_r2scan": {"lattice_angstrom": [[-8.936, 0.0, 0.0], [-4.468, -12.753, 0.0], [-2.407, -2.112, 39.752]], "species": ["Ti", "Ti", "Ti", "Ti", "Ti", "Ti", "Ti", "Ti", "Ti", "Ti", "Ti", "Ti", "Ti", "Ti", "Ti", "N", "N", "N", "N", "N", "N", "N", "N", "N", "N", "N", "N", "N", "N", "N", "Ti", "Ti", "Ti", "Ti", "Ti", "Ti", "Ti", "Ti", "Ti", "Ti", "Ti", "Ti", "Ti", "Ti", "N", "Te", "Te", "Zn", "Te", "Zn", "Zn", "Te", "Zn", "Te", "Te", "Te", "Te", "Te", "Cd", "Cd", "Cd", "Cd", "Zn", "Te", "Zn", "Te", "Zn", "Te", "Zn", "Te", "Te", "Cd", "Te", "Cd", "Te", "Cd", "Te", "Cd", "Zn", "Te", "Zn", "Te", "Zn", "Te", "Zn", "Te", "Te", "Cd", "Te", "Cd", "Te", "Cd", "Te", "Cd", "Zn", "Te", "Zn", "Te", "Zn", "Te", "Zn", "Te", "Te", "Cd", "Te", "Cd", "Te", "Cd", "Te", "Cd", "Zn", "Te", "Zn", "Te", "Zn", "Te", "Zn", "Te", "Te", "Cd", "Te", "Cd", "Te", "Cd", "Te", "Cd", "Cd", "Te", "Te", "Te", "Zn", "Zn", "Te", "Te", "Te", "Te", "Ti", "Ti", "Ti", "Ti", "Ti", "Ti", "Ti", "Ti", "Ti", "Ti", "Ti", "Ti", "Ti", "Ti", "Ti", "N", "N", "N", "N", "N", "N", "N", "N", "N", "N", "N", "N", "N", "N", "N", "Ti", "Ti", "Ti", "Ti", "Ti", "Ti", "Ti", "Ti", "Ti", "Ti", "Ti", "Ti", "Ti", "Ti", "Ti", "N", "N", "N", "N", "N", "N", "N", "N", "N", "N", "N", "N", "N", "N", "N", "Ti", "Ti", "Ti", "Ti", "Ti", "Ti", "Ti", "Ti", "Ti", "Ti", "Ti", "Ti", "Ti", "Ti", "Ti", "N", "N", "N", "N", "N", "N", "N", "N", "N", "N", "N", "N", "N", "N", "N", "Ti", "Ti", "Ti", "Ti", "Ti", "Ti", "Ti", "Ti", "Ti", "Ti", "Ti", "Ti", "Ti", "Ti", "Ti", "N", "N", "N", "N", "N", "N", "N", "N", "N", "N", "N", "N", "N", "N", "N"], "cartesian_positions_angstrom": [[-6.682, -6.956, -17.137], [-9.702, -12.134, -17.147], [-12.596, -12.118, -17.164], [-9.662, -1.902, -17.074], [-6.662, -1.914, -17.109], [-3.69, -7.021, -17.076], [-11.146, -9.563, -17.102], [-5.18, -4.468, -17.095], [-6.666, -12.073, -17.088], [-9.673, -7.028, -17.08], [-3.681, -1.916, -17.092], [-8.14, -9.576, -17.094], [-8.171, -4.449, -17.088], [-2.217, -4.459, -17.073], [-5.229, -9.558, -17.091], [-8.195, -11.294, -15.988], [-5.158, -11.29, -15.984], [-5.196, -1.048, -15.904], [-6.679, -8.677, -15.935], [-8.152, -1.038, -15.881], [-5.2, -6.156, -15.872], [-6.656, -3.576, -15.878], [-11.155, -11.242, -15.881], [-2.22, -1.027, -15.862], [-9.647, -8.752, -15.883], [-8.165, -6.156, -15.876], [-3.723, -8.756, -15.868], [-11.151, -6.191, -15.818], [-3.689, -3.611, -15.826], [-9.664, -3.608, -15.821], [-5.247, -7.858, -14.806], [-8.116, -7.883, -14.823], [-3.713, -0.148, -14.81], [-12.734, -10.484, -14.813], [-6.647, -0.144, -14.718], [-3.694, -5.342, -14.743], [-9.574, -10.46, -14.792], [-6.682, -5.259, -14.748], [-9.67, -5.363, -14.74], [-0.744, -0.23, -14.724], [-5.155, -2.708, -14.752], [-11.154, -7.99, -14.701], [-8.218, -2.689, -14.648], [-2.107, -2.695, -14.612], [-9.604, -1.81, -13.572], [-6.76, -11.018, -13.086], [-6.735, -7.076, -12.655], [-5.297, -0.814, -12.571], [-11.172, -10.233, -12.611], [-9.689, -7.358, -12.565], [-3.673, -7.273, -12.557], [-6.524, -3.613, -12.562], [-8.057, -0.746, -12.5], [-2.296, -4.581, -12.458], [-4.469, -1.271, -10.035], [-8.931, -1.326, -10.022], [-8.961, -7.941, -9.978], [-4.468, -7.921, -10.0], [-2.253, -2.983, -10.094], [-6.721, -9.759, -10.434], [-11.192, -9.532, -9.698], [-6.681, -2.947, -9.677], [-8.987, -6.381, -7.831], [-11.176, -11.395, -7.704], [-4.419, -6.388, -7.834], [-6.696, -11.184, -7.911], [-4.391, 0.059, -7.761], [-6.7, -4.968, -7.804], [-9.015, 0.039, -7.77], [-2.237, -4.848, -7.907], [-8.936, -7.841, -5.585], [-11.169, -9.564, -5.585], [-4.468, -7.841, -5.585], [-6.702, -9.564, -5.585], [-4.468, -1.464, -5.585], [-6.702, -3.188, -5.585], [-8.936, -1.464, -5.585], [-2.234, -3.188, -5.585], [-8.936, -6.376, -3.351], [-11.169, -11.288, -3.351], [-4.468, -6.376, -3.351], [-6.702, -11.288, -3.351], [-4.468, 0.0, -3.351], [-6.702, -4.912, -3.351], [-8.936, 0.0, -3.351], [-2.234, -4.912, -3.351], [-8.936, -7.841, -1.117], [-11.169, -9.564, -1.117], [-4.468, -7.841, -1.117], [-6.702, -9.564, -1.117], [-4.468, -1.464, -1.117], [-6.702, -3.188, -1.117], [-8.936, -1.464, -1.117], [-2.234, -3.188, -1.117], [-8.936, -6.376, 1.117], [-11.169, -11.288, 1.117], [-4.468, -6.376, 1.117], [-6.702, -11.288, 1.117], [-4.468, 0.0, 1.117], [-6.702, -4.912, 1.117], [-8.936, 0.0, 1.117], [-2.234, -4.912, 1.117], [-8.936, -7.841, 3.351], [-11.169, -9.564, 3.351], [-4.468, -7.841, 3.351], [-6.702, -9.564, 3.351], [-4.468, -1.464, 3.351], [-6.702, -3.188, 3.351], [-8.936, -1.464, 3.351], [-2.234, -3.188, 3.351], [-8.936, -6.376, 5.585], [-11.169, -11.288, 5.585], [-4.468, -6.376, 5.585], [-6.702, -11.288, 5.585], [-4.468, 0.0, 5.585], [-6.702, -4.912, 5.585], [-8.936, 0.0, 5.585], [-2.234, -4.912, 5.585], [-8.917, -7.728, 7.726], [-11.224, -9.182, 7.441], [-4.547, -7.582, 7.903], [-6.71, -9.357, 7.614], [-4.512, -1.464, 7.877], [-6.615, -3.351, 7.868], [-8.81, -1.591, 7.745], [-2.239, -3.093, 7.741], [-7.856, -1.563, 10.527], [-3.161, -3.887, 10.605], [-7.306, -4.766, 10.574], [-10.57, -11.655, 10.642], [-4.872, -6.783, 10.682], [-4.648, -1.408, 10.678], [-7.72, -9.665, 10.655], [-10.491, -6.846, 10.691], [-4.325, -9.748, 10.715], [-1.744, -0.195, 10.723], [-6.102, -10.805, 12.752], [-3.119, -5.678, 12.793], [-9.058, -5.692, 12.793], [-6.104, -0.588, 12.814], [-4.608, -3.123, 12.839], [-1.631, -3.123, 12.829], [-9.076, -10.8, 12.85], [-6.1, -5.726, 12.862], [-7.586, -3.158, 12.868], [-7.571, -8.242, 12.872], [-12.046, -10.82, 12.888], [-4.633, -8.249, 12.908], [-10.573, -8.236, 12.892], [-0.172, -0.605, 12.931], [-3.137, -0.571, 12.951], [-1.629, -4.842, 13.942], [-4.622, -4.845, 13.963], [-3.12, -2.311, 13.97], [-3.117, -7.409, 13.978], [-9.088, -7.399, 13.979], [-6.109, -2.306, 13.977], [-7.585, -9.926, 14.013], [-12.062, -12.514, 14.01], [-9.101, -12.495, 14.011], [-10.568, -9.964, 13.993], [-7.582, -4.851, 13.999], [-9.081, -2.304, 13.996], [-4.62, -9.953, 14.032], [-6.104, -7.404, 14.024], [-6.109, -12.498, 14.043], [-3.131, -4.003, 15.194], [-9.083, -4.004, 15.201], [-6.098, -4.012, 15.214], [-10.574, -6.539, 15.199], [-7.604, -6.555, 15.212], [-4.6, -6.542, 15.208], [-10.569, -11.666, 15.208], [-4.62, -1.459, 15.221], [-6.104, -9.103, 15.232], [-7.589, -1.457, 15.214], [-7.593, -11.645, 15.224], [-9.098, -9.102, 15.232], [-1.642, -1.478, 15.25], [-4.625, -11.652, 15.228], [-3.11, -9.111, 15.25], [-12.059, -10.81, 16.476], [-6.104, -10.807, 16.478], [-0.146, -0.608, 16.475], [-9.088, -10.806, 16.476], [-3.129, -0.604, 16.478], [-1.639, -3.171, 16.462], [-6.105, -0.606, 16.476], [-4.612, -3.165, 16.462], [-3.122, -5.707, 16.463], [-7.59, -3.166, 16.46], [-6.105, -5.706, 16.466], [-4.613, -8.253, 16.472], [-9.081, -5.704, 16.467], [-7.592, -8.254, 16.473], [-10.573, -8.247, 16.47], [-6.114, -12.507, 17.728], [-9.082, -12.51, 17.738], [-3.126, -2.314, 17.727], [-12.061, -12.513, 17.733], [-6.105, -2.321, 17.722], [-4.611, -4.868, 17.727], [-9.081, -2.315, 17.715], [-7.585, -4.862, 17.731], [-6.104, -7.397, 17.742], [-1.642, -4.856, 17.718], [-9.084, -7.408, 17.717], [-7.59, -9.958, 17.724], [-3.124, -7.417, 17.731], [-10.575, -9.952, 17.74], [-4.615, -9.95, 17.737], [-4.615, -11.66, 18.93], [-7.594, -11.658, 18.934], [-1.64, -1.466, 18.931], [-10.576, -11.662, 18.936], [-4.619, -1.469, 18.931], [-3.125, -4.016, 18.935], [-7.586, -1.461, 18.925], [-6.101, -4.015, 18.935], [-4.61, -6.56, 18.939], [-9.085, -4.022, 18.922], [-7.594, -6.562, 18.931], [-6.105, -9.112, 18.945], [-10.576, -6.552, 18.939], [-9.08, -9.108, 18.942], [-3.127, -9.111, 18.946], [-3.129, -0.611, 20.139], [-6.097, -0.613, 20.14], [-4.613, -3.167, 20.136], [-0.148, -0.621, 20.12], [-7.603, -3.161, 20.136], [-6.105, -5.714, 20.145], [-1.631, -3.172, 20.147], [-9.067, -5.725, 20.138], [-7.589, -8.257, 20.142], [-3.135, -5.713, 20.148], [-10.581, -8.256, 20.149], [-9.083, -10.819, 20.138], [-4.605, -8.257, 20.15], [-12.058, -10.812, 20.139], [-6.105, -10.828, 20.145], [-6.104, -12.52, 21.388], [-9.082, -12.52, 21.383], [-3.128, -2.325, 21.388], [-12.068, -12.521, 21.382], [-6.1, -2.324, 21.387], [-4.61, -4.87, 21.41], [-9.086, -2.338, 21.361], [-7.587, -4.866, 21.404], [-6.098, -7.421, 21.414], [-1.638, -4.866, 21.401], [-9.085, -7.392, 21.392], [-7.597, -9.961, 21.395], [-3.129, -7.414, 21.42], [-10.572, -9.96, 21.396], [-4.619, -9.971, 21.396]]}}, {"contact_face": "(110)", "contact_strains_percent": [0.4, -0.5], "area_angstrom2": 114.0, "formula": "Cd23N76Te52Ti79Zn24", "electron_barrier_eV": 0.41, "hole_barrier_eV": 1.06, "interface_energy_J_per_m2": 2.1, "depth_of_the_deepest_atom_whose_bonding_differs_from_the_bulks_angstrom": 4.7, "k_mesh": [4, 2, 1], "largest_force_eV_per_angstrom": 0.091, "relaxation_settled": true, "thickest_mixed_layer_angstrom": 0.0, "contact_atoms": 155, "contact_atoms_over_3.6_angstrom_from_the_semiconductors": 116, "structure_from_the_learned_potential": {"lattice_angstrom": [[8.936, 0.0, 0.0], [0.0, 12.753, 0.0], [-1.831, -3.143, 41.599]], "species": ["N", "N", "N", "N", "N", "N", "Ti", "Ti", "Ti", "Ti", "Ti", "Ti", "Ti", "N", "N", "N", "Ti", "Ti", "Ti", "Ti", "Ti", "Ti", "N", "Ti", "Ti", "Ti", "N", "N", "N", "N", "N", "N", "Ti", "N", "N", "Ti", "Ti", "Ti", "N", "N", "N", "Ti", "Ti", "N", "Ti", "Ti", "Ti", "N", "N", "N", "N", "Ti", "Ti", "N", "Ti", "Cd", "Te", "Te", "Te", "Te", "Te", "Te", "Zn", "Zn", "Te", "Zn", "Te", "Zn", "Cd", "Te", "Te", "Cd", "Cd", "Te", "Te", "Cd", "Zn", "Te", "Zn", "Te", "Zn", "Te", "Zn", "Te", "Te", "Cd", "Te", "Cd", "Te", "Cd", "Te", "Cd", "Zn", "Te", "Zn", "Te", "Zn", "Te", "Zn", "Te", "Te", "Cd", "Te", "Cd", "Te", "Cd", "Te", "Cd", "Zn", "Te", "Zn", "Te", "Zn", "Te", "Zn", "Te", "Te", "Cd", "Te", "Cd", "Te", "Cd", "Te", "Cd", "Zn", "Te", "Zn", "Te", "Zn", "Te", "Zn", "Te", "Te", "Cd", "Te", "Cd", "Te", "Cd", "Te", "Cd", "Zn", "Zn", "Zn", "Te", "Te", "Zn", "Te", "Te", "Te", "Te", "Te", "Te", "Cd", "Cd", "Ti", "Ti", "Ti", "Ti", "Ti", "N", "N", "N", "Ti", "N", "N", "N", "N", "N", "N", "N", "N", "Ti", "Ti", "Ti", "N", "N", "Ti", "Ti", "Ti", "Ti", "Ti", "Ti", "Ti", "Ti", "Ti", "N", "N", "Ti", "Ti", "N", "N", "Ti", "N", "N", "N", "Ti", "N", "N", "Ti", "Ti", "N", "N", "N", "N", "N", "N", "N", "N", "N", "Ti", "Ti", "Ti", "Ti", "Ti", "Ti", "Ti", "Ti", "Ti", "N", "N", "N", "N", "N", "N", "N", "N", "N", "Ti", "Ti", "Ti", "Ti", "Ti", "Ti", "Ti", "Ti", "Ti", "N", "N", "N", "N", "N", "N", "N", "N", "N", "Ti", "Ti", "Ti", "Ti", "Ti", "Ti", "Ti", "Ti", "Ti"], "cartesian_positions_angstrom": [[0.695, 5.532, -19.267], [0.698, 9.782, -19.26], [3.679, 5.534, -19.263], [3.678, 9.781, -19.256], [6.65, 5.532, -19.247], [6.65, 9.786, -19.244], [3.683, 11.92, -19.225], [3.685, 3.395, -19.229], [0.69, 3.4, -19.229], [0.689, 11.915, -19.219], [3.681, 7.657, -19.232], [0.684, 7.657, -19.23], [6.652, 7.659, -19.224], [0.696, 1.281, -19.211], [3.69, 1.282, -19.188], [6.645, 1.283, -19.177], [6.653, 3.403, -19.156], [6.653, 11.918, -19.149], [8.135, 1.276, -17.692], [8.142, 5.566, -17.682], [8.143, 9.752, -17.676], [2.187, 5.528, -17.685], [2.185, 7.651, -17.738], [5.168, 5.555, -17.67], [5.155, 9.763, -17.664], [2.186, 9.778, -17.669], [2.19, 3.408, -17.717], [2.184, 11.899, -17.702], [8.13, 3.434, -17.685], [8.141, 7.657, -17.69], [8.127, 11.876, -17.673], [5.163, 7.657, -17.688], [2.133, 1.278, -17.612], [5.187, 3.419, -17.662], [5.178, 11.899, -17.653], [5.251, 1.283, -17.529], [0.659, 3.498, -16.382], [3.716, 3.481, -16.379], [3.666, 9.728, -16.374], [0.705, 5.568, -16.376], [3.67, 5.565, -16.377], [3.706, 11.858, -16.365], [0.649, 11.81, -16.359], [0.702, 9.732, -16.361], [6.653, 7.672, -16.353], [3.606, 7.638, -16.349], [0.762, 7.641, -16.349], [3.655, 1.282, -16.296], [6.654, 9.723, -16.3], [6.659, 5.606, -16.289], [0.664, 1.276, -16.156], [6.664, 3.612, -16.155], [6.645, 11.716, -16.14], [6.74, 1.287, -16.083], [8.168, 1.275, -14.812], [3.284, 1.318, -14.145], [4.696, 11.365, -13.944], [8.511, 11.404, -13.95], [8.606, 3.817, -13.949], [4.812, 3.783, -13.934], [2.174, 7.591, -13.69], [6.652, 7.634, -13.122], [4.372, 6.178, -12.832], [8.928, 6.248, -12.728], [6.753, 1.436, -12.041], [4.602, -0.002, -11.689], [2.198, 1.253, -11.697], [8.846, -0.012, -11.652], [6.68, 9.049, -10.557], [4.449, 5.166, -10.212], [0.044, 5.173, -10.191], [6.721, 3.477, -10.113], [2.26, 3.457, -9.914], [8.734, 10.991, -9.788], [4.688, 11.029, -9.784], [2.253, 9.821, -9.572], [-0.073, 0.048, -7.74], [6.698, 7.861, -7.926], [-0.048, 6.389, -7.806], [6.697, 1.591, -7.904], [4.527, 0.061, -7.73], [2.242, 7.752, -7.756], [4.522, 6.363, -7.823], [2.224, 1.468, -7.843], [0.0, 11.288, -5.585], [6.702, 9.564, -5.585], [0.0, 4.912, -5.585], [6.702, 3.188, -5.585], [4.468, 11.288, -5.585], [2.234, 9.564, -5.585], [4.468, 4.912, -5.585], [2.234, 3.188, -5.585], [0.0, 0.0, -3.351], [6.702, 7.841, -3.351], [0.0, 6.376, -3.351], [6.702, 1.464, -3.351], [4.468, 0.0, -3.351], [2.234, 7.841, -3.351], [4.468, 6.376, -3.351], [2.234, 1.464, -3.351], [0.0, 11.288, -1.117], [6.702, 9.564, -1.117], [0.0, 4.912, -1.117], [6.702, 3.188, -1.117], [4.468, 11.288, -1.117], [2.234, 9.564, -1.117], [4.468, 4.912, -1.117], [2.234, 3.188, -1.117], [0.0, 0.0, 1.117], [6.702, 7.841, 1.117], [0.0, 6.376, 1.117], [6.702, 1.464, 1.117], [4.468, 0.0, 1.117], [2.234, 7.841, 1.117], [4.468, 6.376, 1.117], [2.234, 1.464, 1.117], [0.0, 11.288, 3.351], [6.702, 9.564, 3.351], [0.0, 4.912, 3.351], [6.702, 3.188, 3.351], [4.468, 11.288, 3.351], [2.234, 9.564, 3.351], [4.468, 4.912, 3.351], [2.234, 3.188, 3.351], [0.0, 0.0, 5.585], [6.702, 7.841, 5.585], [0.0, 6.376, 5.585], [6.702, 1.464, 5.585], [4.468, 0.0, 5.585], [2.234, 7.841, 5.585], [4.468, 6.376, 5.585], [2.234, 1.464, 5.585], [0.102, 11.248, 7.759], [6.786, 9.568, 7.819], [-0.198, 4.861, 7.689], [6.667, 2.854, 8.11], [4.546, 11.264, 7.851], [2.344, 9.564, 7.795], [4.543, 4.862, 7.707], [2.161, 3.47, 7.51], [4.718, 6.608, 9.679], [0.086, -0.123, 9.966], [0.161, 6.348, 9.862], [7.006, 7.978, 10.149], [2.35, 7.986, 10.203], [4.559, 12.192, 10.368], [6.723, 1.08, 10.418], [2.358, 0.896, 10.81], [5.767, 4.59, 11.159], [0.682, 4.196, 11.275], [8.083, 10.916, 12.181], [4.703, 10.312, 12.407], [4.832, 7.219, 12.518], [2.039, 6.101, 12.599], [2.132, 8.99, 13.379], [7.745, 0.562, 13.432], [7.851, 4.544, 13.446], [1.96, 0.045, 13.453], [7.731, 8.504, 13.441], [1.92, 10.934, 13.471], [7.798, 6.593, 13.485], [7.804, 2.469, 13.505], [4.72, 4.396, 13.551], [4.717, 2.562, 13.603], [0.386, 8.749, 14.705], [0.37, 0.299, 14.731], [6.354, 0.262, 14.773], [6.278, 4.533, 14.833], [3.31, 0.259, 14.845], [6.385, 8.745, 14.85], [0.295, 4.52, 14.888], [6.244, 2.372, 14.831], [6.339, 10.879, 14.819], [0.391, 10.873, 14.838], [3.312, 4.521, 14.917], [3.328, 8.76, 14.917], [0.299, 6.622, 14.936], [3.338, 10.884, 14.943], [3.401, 2.372, 14.971], [0.252, 2.456, 14.958], [6.369, 6.642, 14.975], [3.346, 6.661, 15.01], [4.846, 0.217, 16.232], [4.857, 8.784, 16.258], [1.816, 4.51, 16.281], [7.806, 10.891, 16.319], [4.878, 10.881, 16.329], [7.843, 0.236, 16.316], [1.792, 8.751, 16.326], [1.851, 6.632, 16.381], [1.847, 10.89, 16.38], [1.793, 0.293, 16.338], [7.788, 2.386, 16.386], [4.795, 2.369, 16.394], [1.827, 2.404, 16.395], [7.859, 8.794, 16.343], [4.822, 6.662, 16.406], [7.808, 6.647, 16.411], [4.831, 4.554, 16.413], [7.75, 4.521, 16.404], [3.335, 0.253, 17.841], [3.337, 8.773, 17.853], [3.32, 4.516, 17.87], [0.351, 0.256, 17.877], [0.365, 8.774, 17.888], [0.347, 4.514, 17.874], [6.323, 0.256, 17.837], [6.333, 8.772, 17.857], [6.299, 4.509, 17.906], [0.369, 6.651, 17.872], [0.358, 2.379, 17.884], [0.348, 10.893, 17.831], [6.301, 6.635, 17.88], [6.303, 2.38, 17.873], [6.325, 10.899, 17.82], [3.333, 6.652, 17.888], [3.309, 2.371, 17.896], [3.364, 10.895, 17.858], [1.856, 10.891, 19.372], [1.847, 6.643, 19.375], [1.839, 2.386, 19.377], [7.8, 10.891, 19.372], [7.804, 6.644, 19.373], [7.792, 2.384, 19.368], [4.838, 10.891, 19.365], [4.822, 6.648, 19.375], [4.819, 2.379, 19.362], [7.787, 4.512, 19.377], [7.804, 0.259, 19.37], [7.812, 8.775, 19.384], [4.82, 4.511, 19.382], [4.82, 0.256, 19.363], [4.823, 8.779, 19.38], [1.84, 4.514, 19.371], [1.843, 0.26, 19.373], [1.845, 8.773, 19.385], [0.36, 8.771, 20.882], [0.351, 4.514, 20.866], [0.358, 0.253, 20.874], [6.306, 8.768, 20.882], [6.307, 4.514, 20.872], [6.302, 0.258, 20.874], [3.347, 8.772, 20.884], [3.333, 4.514, 20.868], [3.347, 0.254, 20.875], [6.299, 2.382, 20.854], [6.301, 10.89, 20.9], [6.304, 6.647, 20.861], [3.334, 2.379, 20.854], [3.348, 10.89, 20.904], [3.334, 6.65, 20.861], [0.352, 2.381, 20.849], [0.353, 10.89, 20.895], [0.357, 6.649, 20.859]]}, "structure_relaxed_in_r2scan": {"lattice_angstrom": [[8.936, 0.0, 0.0], [0.0, 12.753, 0.0], [-1.836, -3.151, 41.615]], "species": ["N", "N", "N", "N", "N", "N", "Ti", "Ti", "Ti", "Ti", "Ti", "Ti", "Ti", "N", "N", "N", "Ti", "Ti", "Ti", "Ti", "Ti", "Ti", "N", "Ti", "Ti", "Ti", "N", "N", "N", "N", "N", "N", "Ti", "N", "N", "Ti", "Ti", "Ti", "N", "N", "N", "Ti", "Ti", "N", "Ti", "Ti", "Ti", "N", "N", "N", "N", "Ti", "Ti", "N", "Ti", "Cd", "Te", "Te", "Te", "Te", "Te", "Te", "Zn", "Zn", "Te", "Zn", "Te", "Zn", "Cd", "Te", "Te", "Cd", "Cd", "Te", "Te", "Cd", "Zn", "Te", "Zn", "Te", "Zn", "Te", "Zn", "Te", "Te", "Cd", "Te", "Cd", "Te", "Cd", "Te", "Cd", "Zn", "Te", "Zn", "Te", "Zn", "Te", "Zn", "Te", "Te", "Cd", "Te", "Cd", "Te", "Cd", "Te", "Cd", "Zn", "Te", "Zn", "Te", "Zn", "Te", "Zn", "Te", "Te", "Cd", "Te", "Cd", "Te", "Cd", "Te", "Cd", "Zn", "Te", "Zn", "Te", "Zn", "Te", "Zn", "Te", "Te", "Cd", "Te", "Cd", "Te", "Cd", "Te", "Cd", "Zn", "Zn", "Zn", "Te", "Te", "Zn", "Te", "Te", "Te", "Te", "Te", "Te", "Cd", "Cd", "Ti", "Ti", "Ti", "Ti", "Ti", "N", "N", "N", "Ti", "N", "N", "N", "N", "N", "N", "N", "N", "Ti", "Ti", "Ti", "N", "N", "Ti", "Ti", "Ti", "Ti", "Ti", "Ti", "Ti", "Ti", "Ti", "N", "N", "Ti", "Ti", "N", "N", "Ti", "N", "N", "N", "Ti", "N", "N", "Ti", "Ti", "N", "N", "N", "N", "N", "N", "N", "N", "N", "Ti", "Ti", "Ti", "Ti", "Ti", "Ti", "Ti", "Ti", "Ti", "N", "N", "N", "N", "N", "N", "N", "N", "N", "Ti", "Ti", "Ti", "Ti", "Ti", "Ti", "Ti", "Ti", "Ti", "N", "N", "N", "N", "N", "N", "N", "N", "N", "Ti", "Ti", "Ti", "Ti", "Ti", "Ti", "Ti", "Ti", "Ti"], "cartesian_positions_angstrom": [[0.69, 5.557, -19.274], [0.688, 9.794, -19.266], [3.668, 5.553, -19.273], [3.668, 9.795, -19.268], [6.641, 5.557, -19.26], [6.641, 9.795, -19.257], [3.662, 11.936, -19.231], [3.666, 3.412, -19.219], [0.703, 3.452, -19.241], [0.704, 11.896, -19.247], [3.68, 7.674, -19.237], [0.673, 7.671, -19.235], [6.642, 7.672, -19.239], [0.683, 1.297, -19.216], [3.68, 1.299, -19.208], [6.63, 1.301, -19.206], [6.638, 3.437, -19.15], [6.64, 11.916, -19.144], [8.129, 1.301, -17.75], [8.14, 5.584, -17.694], [8.139, 9.764, -17.677], [2.173, 5.53, -17.683], [2.18, 7.67, -17.73], [5.165, 5.567, -17.687], [5.15, 9.783, -17.669], [2.174, 9.811, -17.662], [2.182, 3.429, -17.715], [2.175, 11.923, -17.695], [8.135, 3.451, -17.688], [8.128, 7.674, -17.695], [8.128, 11.9, -17.682], [5.157, 7.674, -17.697], [2.115, 1.305, -17.62], [5.169, 3.441, -17.666], [5.165, 11.918, -17.664], [5.255, 1.304, -17.556], [0.652, 3.492, -16.382], [3.709, 3.511, -16.381], [3.655, 9.746, -16.41], [0.697, 5.603, -16.403], [3.66, 5.587, -16.398], [3.705, 11.884, -16.378], [0.636, 11.86, -16.37], [0.695, 9.74, -16.396], [6.643, 7.676, -16.354], [3.619, 7.655, -16.363], [0.734, 7.656, -16.347], [3.657, 1.294, -16.34], [6.647, 9.744, -16.344], [6.655, 5.623, -16.323], [0.636, 1.294, -16.19], [6.647, 3.636, -16.204], [6.626, 11.732, -16.178], [6.736, 1.299, -16.117], [8.149, 1.294, -14.837], [3.352, 1.293, -14.17], [4.699, 11.357, -13.945], [8.507, 11.426, -13.958], [8.623, 3.821, -13.939], [4.841, 3.767, -13.925], [2.171, 7.595, -13.609], [6.647, 7.62, -13.14], [4.339, 6.15, -12.912], [8.936, 6.251, -12.756], [6.804, 1.426, -11.995], [4.652, -0.019, -11.705], [2.233, 1.215, -11.705], [8.876, -0.048, -11.645], [6.689, 9.014, -10.586], [4.447, 5.151, -10.21], [0.05, 5.166, -10.186], [6.721, 3.485, -10.127], [2.255, 3.432, -9.969], [8.751, 10.951, -9.771], [4.72, 11.015, -9.778], [2.284, 9.81, -9.621], [-0.058, 0.043, -7.763], [6.702, 7.854, -7.915], [-0.038, 6.39, -7.819], [6.708, 1.584, -7.895], [4.529, 0.063, -7.747], [2.255, 7.76, -7.761], [4.526, 6.35, -7.838], [2.231, 1.472, -7.837], [0.0, 11.288, -5.585], [6.702, 9.564, -5.585], [0.0, 4.912, -5.585], [6.702, 3.188, -5.585], [4.468, 11.288, -5.585], [2.234, 9.564, -5.585], [4.468, 4.912, -5.585], [2.234, 3.188, -5.585], [0.0, 0.0, -3.351], [6.702, 7.841, -3.351], [0.0, 6.376, -3.351], [6.702, 1.464, -3.351], [4.468, 0.0, -3.351], [2.234, 7.841, -3.351], [4.468, 6.376, -3.351], [2.234, 1.464, -3.351], [0.0, 11.288, -1.117], [6.702, 9.564, -1.117], [0.0, 4.912, -1.117], [6.702, 3.188, -1.117], [4.468, 11.288, -1.117], [2.234, 9.564, -1.117], [4.468, 4.912, -1.117], [2.234, 3.188, -1.117], [0.0, 0.0, 1.117], [6.702, 7.841, 1.117], [0.0, 6.376, 1.117], [6.702, 1.464, 1.117], [4.468, 0.0, 1.117], [2.234, 7.841, 1.117], [4.468, 6.376, 1.117], [2.234, 1.464, 1.117], [0.0, 11.288, 3.351], [6.702, 9.564, 3.351], [0.0, 4.912, 3.351], [6.702, 3.188, 3.351], [4.468, 11.288, 3.351], [2.234, 9.564, 3.351], [4.468, 4.912, 3.351], [2.234, 3.188, 3.351], [0.0, 0.0, 5.585], [6.702, 7.841, 5.585], [0.0, 6.376, 5.585], [6.702, 1.464, 5.585], [4.468, 0.0, 5.585], [2.234, 7.841, 5.585], [4.468, 6.376, 5.585], [2.234, 1.464, 5.585], [0.142, 11.244, 7.727], [6.818, 9.579, 7.834], [-0.202, 4.82, 7.658], [6.652, 2.824, 8.15], [4.579, 11.273, 7.843], [2.388, 9.571, 7.797], [4.562, 4.84, 7.685], [2.174, 3.471, 7.537], [4.766, 6.569, 9.689], [0.19, -0.178, 9.992], [0.168, 6.297, 9.847], [7.037, 7.953, 10.119], [2.396, 7.926, 10.131], [4.622, 12.207, 10.396], [6.807, 1.056, 10.401], [2.436, 0.895, 10.835], [5.722, 4.558, 11.171], [0.678, 4.178, 11.304], [8.218, 10.934, 12.086], [4.747, 10.295, 12.456], [4.795, 7.29, 12.529], [2.019, 6.131, 12.579], [2.064, 9.003, 13.456], [7.734, 0.52, 13.478], [7.828, 4.545, 13.485], [1.944, 0.07, 13.485], [7.713, 8.562, 13.46], [1.927, 10.937, 13.555], [7.772, 6.623, 13.507], [7.783, 2.45, 13.537], [4.713, 4.418, 13.578], [4.705, 2.558, 13.63], [0.369, 8.765, 14.772], [0.36, 0.298, 14.784], [6.349, 0.257, 14.827], [6.258, 4.536, 14.858], [3.279, 0.265, 14.9], [6.362, 8.768, 14.905], [0.295, 4.525, 14.898], [6.218, 2.378, 14.825], [6.328, 10.86, 14.932], [0.37, 10.885, 14.85], [3.294, 4.534, 14.932], [3.295, 8.768, 14.948], [0.28, 6.638, 14.937], [3.322, 10.891, 14.995], [3.368, 2.402, 14.977], [0.253, 2.456, 14.956], [6.36, 6.688, 14.988], [3.318, 6.662, 15.04], [4.834, 0.246, 16.255], [4.839, 8.782, 16.297], [1.788, 4.528, 16.295], [7.791, 10.899, 16.383], [4.868, 10.893, 16.363], [7.839, 0.252, 16.354], [1.785, 8.767, 16.378], [1.822, 6.641, 16.401], [1.825, 10.903, 16.398], [1.769, 0.281, 16.396], [7.784, 2.388, 16.397], [4.787, 2.376, 16.408], [1.811, 2.408, 16.404], [7.841, 8.792, 16.366], [4.811, 6.666, 16.411], [7.794, 6.651, 16.418], [4.83, 4.544, 16.43], [7.718, 4.526, 16.404], [3.32, 0.268, 17.88], [3.323, 8.782, 17.892], [3.31, 4.528, 17.892], [0.339, 0.275, 17.907], [0.345, 8.779, 17.919], [0.337, 4.521, 17.897], [6.299, 0.262, 17.871], [6.31, 8.788, 17.893], [6.285, 4.52, 17.934], [0.353, 6.648, 17.9], [0.356, 2.408, 17.918], [0.349, 10.9, 17.878], [6.282, 6.675, 17.915], [6.287, 2.364, 17.898], [6.277, 10.91, 17.913], [3.312, 6.669, 17.912], [3.297, 2.387, 17.918], [3.355, 10.9, 17.9], [1.836, 10.898, 19.403], [1.827, 6.66, 19.394], [1.827, 2.387, 19.392], [7.791, 10.9, 19.388], [7.788, 6.656, 19.389], [7.774, 2.394, 19.382], [4.816, 10.901, 19.399], [4.81, 6.654, 19.388], [4.813, 2.387, 19.377], [7.769, 4.522, 19.371], [7.822, 0.261, 19.372], [7.818, 8.782, 19.4], [4.818, 4.517, 19.398], [4.8, 0.256, 19.389], [4.803, 8.79, 19.403], [1.842, 4.529, 19.382], [1.808, 0.244, 19.405], [1.816, 8.797, 19.416], [0.344, 8.78, 20.896], [0.338, 4.522, 20.869], [0.343, 0.268, 20.892], [6.287, 8.778, 20.895], [6.298, 4.522, 20.876], [6.29, 0.268, 20.883], [3.335, 8.782, 20.903], [3.32, 4.524, 20.873], [3.332, 0.269, 20.892], [6.287, 2.385, 20.867], [6.295, 10.901, 20.903], [6.295, 6.66, 20.869], [3.324, 2.394, 20.849], [3.355, 10.902, 20.901], [3.327, 6.655, 20.858], [0.345, 2.397, 20.861], [0.314, 10.901, 20.911], [0.342, 6.65, 20.876]]}}, {"contact_face": "(110)", "contact_strains_percent": [0.4, -0.5], "area_angstrom2": 114.0, "formula": "Cd24N81Te52Ti83Zn26", "electron_barrier_eV": 0.45, "hole_barrier_eV": 1.03, "interface_energy_J_per_m2": 2.09, "rough_electron_barriers_at_the_semiconductors_upper_and_lower_faces_from_the_field_in_its_middle_eV": [1.01, -0.11], "depth_of_the_deepest_atom_whose_bonding_differs_from_the_bulks_angstrom": 4.9, "k_mesh": [4, 2, 1], "largest_force_eV_per_angstrom": 0.113, "relaxation_settled": true, "thickest_mixed_layer_angstrom": 0.0, "contact_atoms": 164, "contact_atoms_over_3.6_angstrom_from_the_semiconductors": 123, "structure_from_the_learned_potential": {"lattice_angstrom": [[8.936, 0.0, 0.0], [0.0, 12.753, 0.0], [3.726, -0.161, 43.134]], "species": ["N", "N", "N", "N", "N", "Ti", "Ti", "N", "N", "N", "Ti", "Ti", "N", "Ti", "Ti", "Ti", "Ti", "Ti", "Ti", "Ti", "N", "Ti", "N", "N", "N", "N", "N", "Ti", "Ti", "N", "N", "Ti", "Ti", "Ti", "N", "Ti", "Ti", "Ti", "N", "Ti", "Ti", "Ti", "Ti", "Ti", "N", "N", "Ti", "N", "N", "Ti", "N", "N", "N", "N", "Ti", "Ti", "Zn", "Zn", "Zn", "Te", "Te", "Te", "Te", "Te", "Te", "Cd", "Te", "Cd", "Cd", "Te", "Cd", "Zn", "Te", "Zn", "Te", "Zn", "Te", "Zn", "Te", "Te", "Cd", "Te", "Cd", "Te", "Cd", "Te", "Cd", "Zn", "Te", "Zn", "Te", "Zn", "Te", "Zn", "Te", "Te", "Cd", "Te", "Cd", "Te", "Cd", "Te", "Cd", "Zn", "Te", "Zn", "Te", "Zn", "Te", "Zn", "Te", "Te", "Cd", "Te", "Cd", "Te", "Cd", "Te", "Cd", "Zn", "Te", "Zn", "Te", "Zn", "Te", "Zn", "Te", "Te", "Cd", "Te", "Cd", "Te", "Cd", "Te", "Cd", "Zn", "Te", "Zn", "Zn", "Zn", "Te", "Te", "Te", "Te", "Cd", "Te", "Te", "Cd", "Cd", "Cd", "Te", "Zn", "Te", "Te", "Te", "Te", "Zn", "Zn", "Ti", "N", "Ti", "N", "Ti", "Ti", "N", "Ti", "N", "N", "N", "Ti", "N", "Ti", "Ti", "Ti", "N", "N", "Ti", "Ti", "Ti", "N", "N", "N", "N", "N", "N", "N", "Ti", "N", "N", "Ti", "Ti", "Ti", "Ti", "Ti", "Ti", "Ti", "Ti", "Ti", "Ti", "Ti", "N", "Ti", "N", "Ti", "N", "N", "Ti", "N", "N", "N", "N", "N", "N", "N", "N", "N", "N", "N", "N", "N", "N", "Ti", "Ti", "Ti", "Ti", "Ti", "Ti", "Ti", "Ti", "Ti", "N", "N", "N", "N", "N", "N", "N", "N", "N", "Ti", "Ti", "Ti", "Ti", "Ti", "Ti", "Ti", "Ti", "Ti", "N", "N", "N", "N", "N", "N", "N", "N", "N", "Ti", "Ti", "Ti", "Ti", "Ti", "Ti", "Ti", "Ti", "Ti"], "cartesian_positions_angstrom": [[7.297, 9.053, -17.652], [6.299, 11.907, -17.64], [3.31, 7.635, -17.635], [5.302, 1.976, -17.612], [2.323, 10.494, -17.625], [3.315, 1.276, -17.606], [5.3, 8.338, -17.649], [8.281, 6.214, -17.607], [0.334, 3.396, -17.596], [1.342, 0.543, -17.599], [7.282, 2.69, -17.596], [4.301, 11.211, -17.61], [4.3, 4.812, -17.59], [1.325, 6.918, -17.582], [0.349, 9.769, -17.595], [8.286, 12.622, -17.58], [6.291, 5.503, -17.586], [2.32, 4.091, -17.546], [6.823, 10.488, -16.186], [2.805, 9.056, -16.163], [4.808, 9.796, -16.19], [0.834, 1.963, -16.098], [5.801, 6.933, -16.135], [8.819, 11.187, -16.11], [0.827, 8.337, -16.111], [2.823, 2.688, -16.069], [7.774, 1.247, -16.081], [3.784, 6.273, -16.032], [7.78, 7.691, -16.051], [1.815, 5.51, -16.059], [3.825, 12.585, -16.066], [5.811, 0.482, -16.018], [4.796, 3.436, -16.007], [8.766, 4.793, -15.99], [6.778, 4.116, -16.029], [1.874, 11.848, -15.969], [5.318, 8.409, -14.83], [3.355, 1.303, -14.769], [5.301, 1.96, -14.749], [7.23, 2.596, -14.743], [6.298, 5.645, -14.707], [4.353, 11.096, -14.674], [8.338, 12.563, -14.681], [1.265, 6.93, -14.679], [8.233, 6.231, -14.681], [7.29, 9.105, -14.681], [0.374, 9.752, -14.69], [3.304, 7.677, -14.671], [1.317, 0.545, -14.642], [2.305, 4.115, -14.624], [0.33, 3.367, -14.629], [6.323, 11.822, -14.599], [4.328, 4.858, -14.58], [2.371, 10.419, -14.552], [6.785, 10.41, -13.342], [3.062, 9.016, -13.299], [0.799, 1.97, -13.189], [3.812, 5.31, -12.622], [1.197, 5.498, -12.372], [5.562, 7.425, -12.304], [3.144, 2.374, -12.269], [0.571, 8.318, -12.288], [7.455, 1.314, -12.255], [4.378, 11.135, -11.666], [8.963, 4.939, -10.048], [6.721, 3.207, -10.185], [8.872, 11.34, -10.117], [2.19, 9.666, -10.158], [6.65, 9.558, -10.219], [4.48, 4.86, -9.889], [2.218, 3.262, -9.664], [-0.146, -0.203, -7.838], [6.719, 7.928, -7.914], [0.058, 6.475, -7.799], [6.721, 1.499, -7.9], [4.47, 0.379, -7.365], [2.325, 7.932, -7.932], [4.54, 6.427, -7.765], [2.106, 1.321, -7.761], [0.0, 11.288, -5.585], [6.702, 9.564, -5.585], [0.0, 4.912, -5.585], [6.702, 3.188, -5.585], [4.468, 11.288, -5.585], [2.234, 9.564, -5.585], [4.468, 4.912, -5.585], [2.234, 3.188, -5.585], [0.0, 0.0, -3.351], [6.702, 7.841, -3.351], [0.0, 6.376, -3.351], [6.702, 1.464, -3.351], [4.468, 0.0, -3.351], [2.234, 7.841, -3.351], [4.468, 6.376, -3.351], [2.234, 1.464, -3.351], [0.0, 11.288, -1.117], [6.702, 9.564, -1.117], [0.0, 4.912, -1.117], [6.702, 3.188, -1.117], [4.468, 11.288, -1.117], [2.234, 9.564, -1.117], [4.468, 4.912, -1.117], [2.234, 3.188, -1.117], [0.0, 0.0, 1.117], [6.702, 7.841, 1.117], [0.0, 6.376, 1.117], [6.702, 1.464, 1.117], [4.468, 0.0, 1.117], [2.234, 7.841, 1.117], [4.468, 6.376, 1.117], [2.234, 1.464, 1.117], [0.0, 11.288, 3.351], [6.702, 9.564, 3.351], [0.0, 4.912, 3.351], [6.702, 3.188, 3.351], [4.468, 11.288, 3.351], [2.234, 9.564, 3.351], [4.468, 4.912, 3.351], [2.234, 3.188, 3.351], [0.0, 0.0, 5.585], [6.702, 7.841, 5.585], [0.0, 6.376, 5.585], [6.702, 1.464, 5.585], [4.468, 0.0, 5.585], [2.234, 7.841, 5.585], [4.468, 6.376, 5.585], [2.234, 1.464, 5.585], [-0.009, 11.165, 7.708], [6.678, 9.441, 7.92], [0.041, 4.965, 7.777], [6.7, 3.275, 7.785], [4.484, 11.186, 7.754], [2.261, 9.488, 7.878], [4.434, 4.992, 7.867], [2.253, 3.14, 7.924], [0.142, 0.354, 9.406], [6.691, 1.327, 9.882], [4.411, 12.676, 9.914], [4.388, 6.488, 10.133], [0.103, 6.398, 10.112], [6.735, 7.812, 10.253], [2.311, 1.443, 10.197], [2.203, 8.066, 10.328], [0.359, 4.183, 11.438], [6.658, 3.562, 11.604], [4.123, 4.602, 11.988], [4.647, 11.505, 12.34], [6.494, 9.35, 12.62], [2.375, 9.759, 12.731], [1.489, 3.861, 14.026], [8.746, 10.09, 14.136], [5.118, 5.43, 14.185], [0.65, 6.7, 14.193], [4.401, 8.166, 14.221], [2.277, 1.028, 14.249], [6.713, 2.302, 14.249], [4.828, 0.543, 14.438], [7.335, 5.987, 15.198], [0.197, 8.213, 16.518], [5.028, 0.36, 16.533], [5.963, 3.916, 16.549], [7.056, 7.468, 16.594], [4.996, 6.729, 16.607], [1.145, 5.401, 16.602], [8.02, 4.664, 16.612], [2.057, 2.525, 16.615], [4.05, 3.23, 16.614], [6.065, 10.319, 16.607], [2.093, 8.908, 16.635], [2.974, 12.495, 16.638], [3.067, 6.048, 16.638], [4.089, 9.547, 16.642], [8.076, 10.994, 16.653], [7.074, 1.171, 16.659], [1.082, 11.742, 16.672], [0.069, 1.818, 16.675], [6.566, 8.874, 17.891], [5.544, 11.725, 17.899], [8.513, 3.28, 17.929], [3.57, 11.025, 17.973], [8.54, 9.612, 17.981], [6.532, 2.527, 17.983], [7.53, 12.436, 17.987], [0.598, 6.785, 17.988], [4.568, 8.187, 17.997], [1.571, 3.947, 18.005], [4.544, 1.805, 17.935], [2.556, 1.113, 18.004], [5.542, 5.342, 18.005], [1.598, 10.32, 17.97], [0.564, 0.411, 17.983], [2.574, 7.485, 17.98], [3.56, 4.628, 17.98], [7.541, 6.073, 18.014], [0.095, 8.199, 19.48], [6.036, 3.931, 19.493], [5.054, 6.779, 19.505], [1.08, 5.368, 19.512], [3.073, 12.443, 19.517], [2.081, 2.516, 19.517], [5.052, 0.391, 19.513], [4.067, 9.612, 19.522], [7.042, 7.491, 19.523], [7.028, 1.101, 19.526], [8.03, 4.646, 19.535], [6.051, 10.312, 19.521], [8.027, 11.028, 19.533], [4.061, 3.221, 19.536], [2.08, 8.902, 19.545], [3.071, 6.061, 19.549], [1.083, 11.734, 19.558], [0.082, 1.827, 19.554], [1.578, 3.938, 21.022], [6.54, 2.524, 21.022], [2.57, 1.107, 21.027], [0.588, 6.775, 21.021], [5.552, 5.35, 21.02], [8.531, 9.603, 21.019], [4.563, 8.187, 21.021], [7.533, 12.446, 21.022], [3.569, 11.026, 21.022], [3.564, 4.645, 21.046], [8.522, 3.239, 21.04], [4.557, 1.812, 21.033], [2.575, 7.482, 21.041], [7.535, 6.066, 21.038], [1.58, 10.316, 21.041], [6.545, 8.897, 21.024], [0.583, 0.399, 21.049], [5.549, 11.741, 21.028], [8.03, 4.65, 22.53], [4.064, 3.225, 22.527], [0.088, 1.822, 22.532], [7.04, 7.479, 22.523], [3.072, 6.056, 22.53], [6.048, 10.317, 22.517], [2.08, 8.896, 22.523], [5.055, 0.398, 22.528], [1.086, 11.736, 22.524], [1.082, 5.352, 22.529], [6.046, 3.936, 22.529], [2.075, 2.526, 22.531], [0.09, 8.189, 22.511], [5.054, 6.772, 22.518], [8.03, 11.034, 22.51], [4.065, 9.606, 22.509], [7.038, 1.108, 22.523], [3.07, 12.447, 22.516], [5.55, 5.347, 24.037], [1.578, 3.936, 24.034], [6.544, 2.527, 24.037], [4.56, 8.182, 24.024], [0.591, 6.759, 24.018], [3.573, 11.026, 24.024], [8.528, 9.615, 24.01], [2.576, 1.107, 24.032], [7.538, 12.451, 24.02], [7.535, 6.058, 24.023], [3.566, 4.634, 24.025], [8.526, 3.238, 24.025], [6.542, 8.897, 24.008], [2.575, 7.476, 24.011], [5.553, 11.742, 24.022], [1.584, 10.322, 24.0], [4.558, 1.821, 24.02], [0.588, 0.404, 24.019]]}, "structure_relaxed_in_r2scan": {"lattice_angstrom": [[8.936, 0.0, 0.0], [0.0, 12.753, 0.0], [3.73, -0.168, 43.119]], "species": ["N", "N", "N", "N", "N", "Ti", "Ti", "N", "N", "N", "Ti", "Ti", "N", "Ti", "Ti", "Ti", "Ti", "Ti", "Ti", "Ti", "N", "Ti", "N", "N", "N", "N", "N", "Ti", "Ti", "N", "N", "Ti", "Ti", "Ti", "N", "Ti", "Ti", "Ti", "N", "Ti", "Ti", "Ti", "Ti", "Ti", "N", "N", "Ti", "N", "N", "Ti", "N", "N", "N", "N", "Ti", "Ti", "Zn", "Zn", "Zn", "Te", "Te", "Te", "Te", "Te", "Te", "Cd", "Te", "Cd", "Cd", "Te", "Cd", "Zn", "Te", "Zn", "Te", "Zn", "Te", "Zn", "Te", "Te", "Cd", "Te", "Cd", "Te", "Cd", "Te", "Cd", "Zn", "Te", "Zn", "Te", "Zn", "Te", "Zn", "Te", "Te", "Cd", "Te", "Cd", "Te", "Cd", "Te", "Cd", "Zn", "Te", "Zn", "Te", "Zn", "Te", "Zn", "Te", "Te", "Cd", "Te", "Cd", "Te", "Cd", "Te", "Cd", "Zn", "Te", "Zn", "Te", "Zn", "Te", "Zn", "Te", "Te", "Cd", "Te", "Cd", "Te", "Cd", "Te", "Cd", "Zn", "Te", "Zn", "Zn", "Zn", "Te", "Te", "Te", "Te", "Cd", "Te", "Te", "Cd", "Cd", "Cd", "Te", "Zn", "Te", "Te", "Te", "Te", "Zn", "Zn", "Ti", "N", "Ti", "N", "Ti", "Ti", "N", "Ti", "N", "N", "N", "Ti", "N", "Ti", "Ti", "Ti", "N", "N", "Ti", "Ti", "Ti", "N", "N", "N", "N", "N", "N", "N", "Ti", "N", "N", "Ti", "Ti", "Ti", "Ti", "Ti", "Ti", "Ti", "Ti", "Ti", "Ti", "Ti", "N", "Ti", "N", "Ti", "N", "N", "Ti", "N", "N", "N", "N", "N", "N", "N", "N", "N", "N", "N", "N", "N", "N", "Ti", "Ti", "Ti", "Ti", "Ti", "Ti", "Ti", "Ti", "Ti", "N", "N", "N", "N", "N", "N", "N", "N", "N", "Ti", "Ti", "Ti", "Ti", "Ti", "Ti", "Ti", "Ti", "Ti", "N", "N", "N", "N", "N", "N", "N", "N", "N", "Ti", "Ti", "Ti", "Ti", "Ti", "Ti", "Ti", "Ti", "Ti"], "cartesian_positions_angstrom": [[7.29, 9.059, -17.642], [6.294, 11.92, -17.629], [3.3, 7.636, -17.626], [5.3, 1.986, -17.615], [2.315, 10.501, -17.617], [3.318, 1.285, -17.596], [5.304, 8.335, -17.626], [8.266, 6.221, -17.6], [0.329, 3.402, -17.59], [1.339, 0.558, -17.603], [7.272, 2.687, -17.578], [4.3, 11.222, -17.614], [4.298, 4.822, -17.587], [1.308, 6.922, -17.573], [0.335, 9.773, -17.601], [8.287, 12.642, -17.583], [6.285, 5.517, -17.568], [2.323, 4.104, -17.52], [6.811, 10.488, -16.224], [2.8, 9.06, -16.199], [4.796, 9.806, -16.169], [0.851, 1.98, -16.092], [5.788, 6.944, -16.115], [8.805, 11.207, -16.116], [0.818, 8.366, -16.105], [2.826, 2.683, -16.058], [7.777, 1.256, -16.082], [3.774, 6.287, -16.031], [7.773, 7.696, -16.058], [1.804, 5.516, -16.036], [3.823, 12.592, -16.082], [5.794, 0.497, -16.014], [4.788, 3.428, -16.003], [8.76, 4.809, -15.971], [6.773, 4.125, -16.035], [1.877, 11.851, -15.99], [5.312, 8.418, -14.8], [3.357, 1.289, -14.763], [5.303, 1.96, -14.76], [7.22, 2.608, -14.749], [6.293, 5.646, -14.714], [4.33, 11.115, -14.677], [8.346, 12.586, -14.711], [1.245, 6.952, -14.703], [8.228, 6.247, -14.695], [7.261, 9.146, -14.698], [0.349, 9.776, -14.71], [3.283, 7.719, -14.681], [1.31, 0.546, -14.665], [2.32, 4.1, -14.643], [0.326, 3.367, -14.638], [6.32, 11.813, -14.631], [4.32, 4.861, -14.609], [2.351, 10.415, -14.592], [6.809, 10.464, -13.353], [3.014, 9.061, -13.315], [0.8, 1.953, -13.166], [3.847, 5.244, -12.636], [1.291, 5.58, -12.351], [5.541, 7.37, -12.295], [3.167, 2.352, -12.263], [0.546, 8.322, -12.28], [7.425, 1.33, -12.257], [4.392, 11.109, -11.627], [8.994, 4.957, -10.056], [6.76, 3.211, -10.214], [8.869, 11.325, -10.129], [2.207, 9.655, -10.222], [6.638, 9.517, -10.285], [4.491, 4.818, -9.844], [2.211, 3.234, -9.678], [-0.189, -0.234, -7.864], [6.733, 7.938, -7.914], [0.077, 6.474, -7.819], [6.719, 1.506, -7.895], [4.466, 0.402, -7.365], [2.337, 7.94, -7.931], [4.556, 6.431, -7.777], [2.093, 1.305, -7.75], [0.0, 11.288, -5.585], [6.702, 9.564, -5.585], [0.0, 4.912, -5.585], [6.702, 3.188, -5.585], [4.468, 11.288, -5.585], [2.234, 9.564, -5.585], [4.468, 4.912, -5.585], [2.234, 3.188, -5.585], [0.0, 0.0, -3.351], [6.702, 7.841, -3.351], [0.0, 6.376, -3.351], [6.702, 1.464, -3.351], [4.468, 0.0, -3.351], [2.234, 7.841, -3.351], [4.468, 6.376, -3.351], [2.234, 1.464, -3.351], [0.0, 11.288, -1.117], [6.702, 9.564, -1.117], [0.0, 4.912, -1.117], [6.702, 3.188, -1.117], [4.468, 11.288, -1.117], [2.234, 9.564, -1.117], [4.468, 4.912, -1.117], [2.234, 3.188, -1.117], [0.0, 0.0, 1.117], [6.702, 7.841, 1.117], [0.0, 6.376, 1.117], [6.702, 1.464, 1.117], [4.468, 0.0, 1.117], [2.234, 7.841, 1.117], [4.468, 6.376, 1.117], [2.234, 1.464, 1.117], [0.0, 11.288, 3.351], [6.702, 9.564, 3.351], [0.0, 4.912, 3.351], [6.702, 3.188, 3.351], [4.468, 11.288, 3.351], [2.234, 9.564, 3.351], [4.468, 4.912, 3.351], [2.234, 3.188, 3.351], [0.0, 0.0, 5.585], [6.702, 7.841, 5.585], [0.0, 6.376, 5.585], [6.702, 1.464, 5.585], [4.468, 0.0, 5.585], [2.234, 7.841, 5.585], [4.468, 6.376, 5.585], [2.234, 1.464, 5.585], [-0.006, 11.158, 7.701], [6.684, 9.432, 7.937], [0.035, 4.966, 7.77], [6.698, 3.277, 7.801], [4.484, 11.154, 7.716], [2.253, 9.477, 7.892], [4.431, 4.988, 7.857], [2.243, 3.151, 7.928], [0.147, 0.368, 9.392], [6.687, 1.297, 9.856], [4.398, 12.639, 9.88], [4.376, 6.481, 10.154], [0.096, 6.406, 10.126], [6.724, 7.814, 10.258], [2.326, 1.429, 10.158], [2.198, 8.07, 10.333], [0.325, 4.192, 11.437], [6.627, 3.519, 11.592], [4.114, 4.591, 11.983], [4.656, 11.514, 12.335], [6.496, 9.362, 12.632], [2.382, 9.783, 12.753], [1.379, 3.842, 14.05], [8.747, 10.126, 14.133], [5.104, 5.467, 14.153], [0.635, 6.722, 14.197], [4.41, 8.173, 14.239], [2.259, 1.022, 14.26], [6.731, 2.331, 14.264], [4.815, 0.604, 14.47], [7.323, 5.959, 15.178], [0.188, 8.213, 16.548], [5.034, 0.364, 16.57], [5.98, 3.896, 16.575], [7.058, 7.455, 16.637], [5.008, 6.741, 16.644], [1.181, 5.409, 16.599], [7.997, 4.667, 16.662], [2.056, 2.529, 16.618], [4.066, 3.234, 16.659], [6.057, 10.312, 16.649], [2.104, 8.909, 16.672], [2.977, 12.499, 16.649], [3.082, 6.042, 16.662], [4.09, 9.538, 16.664], [8.082, 10.997, 16.668], [7.074, 1.169, 16.667], [1.086, 11.738, 16.702], [0.066, 1.823, 16.717], [6.574, 8.868, 17.917], [5.555, 11.724, 17.885], [8.532, 3.276, 17.95], [3.575, 11.02, 17.988], [8.542, 9.619, 17.984], [6.543, 2.52, 18.008], [7.531, 12.43, 18.004], [0.601, 6.782, 17.978], [4.574, 8.191, 18.012], [1.575, 3.949, 18.008], [4.542, 1.811, 17.962], [2.556, 1.115, 18.005], [5.548, 5.35, 18.016], [1.6, 10.319, 17.966], [0.566, 0.408, 17.991], [2.579, 7.484, 17.99], [3.564, 4.622, 17.992], [7.564, 6.065, 18.023], [0.104, 8.202, 19.477], [6.037, 3.93, 19.491], [5.05, 6.79, 19.515], [1.092, 5.373, 19.514], [3.076, 12.446, 19.51], [2.085, 2.508, 19.513], [5.05, 0.396, 19.536], [4.074, 9.6, 19.526], [7.045, 7.486, 19.545], [7.032, 1.092, 19.526], [8.036, 4.646, 19.547], [6.051, 10.314, 19.544], [8.029, 11.027, 19.547], [4.062, 3.227, 19.547], [2.086, 8.901, 19.561], [3.078, 6.06, 19.565], [1.086, 11.737, 19.572], [0.083, 1.826, 19.564], [1.581, 3.94, 21.035], [6.542, 2.526, 21.038], [2.576, 1.108, 21.038], [0.587, 6.777, 21.028], [5.552, 5.352, 21.032], [8.536, 9.602, 21.021], [4.563, 8.187, 21.035], [7.536, 12.445, 21.026], [3.568, 11.026, 21.022], [3.575, 4.638, 21.073], [8.522, 3.251, 21.05], [4.551, 1.836, 21.061], [2.577, 7.47, 21.06], [7.542, 6.043, 21.069], [1.583, 10.319, 21.068], [6.555, 8.889, 21.053], [0.589, 0.408, 21.063], [5.544, 11.749, 21.05], [8.033, 4.653, 22.532], [4.063, 3.231, 22.531], [0.089, 1.819, 22.532], [7.04, 7.48, 22.523], [3.07, 6.062, 22.535], [6.048, 10.322, 22.511], [2.084, 8.893, 22.515], [5.059, 0.402, 22.526], [1.083, 11.739, 22.517], [1.086, 5.353, 22.544], [6.055, 3.936, 22.546], [2.071, 2.523, 22.541], [0.088, 8.199, 22.502], [5.051, 6.777, 22.517], [8.027, 11.03, 22.501], [4.072, 9.611, 22.497], [7.045, 1.092, 22.524], [3.078, 12.444, 22.511], [5.55, 5.35, 24.039], [1.579, 3.939, 24.037], [6.546, 2.528, 24.037], [4.561, 8.187, 24.012], [0.587, 6.766, 24.008], [3.568, 11.027, 24.01], [8.532, 9.609, 24.0], [2.581, 1.112, 24.019], [7.538, 12.452, 24.01], [7.53, 6.067, 23.999], [3.573, 4.634, 23.999], [8.526, 3.245, 23.978], [6.547, 8.903, 23.992], [2.568, 7.493, 23.998], [5.552, 11.727, 24.008], [1.582, 10.32, 23.971], [4.561, 1.821, 23.981], [0.601, 0.38, 24.006]]}}], "notes_on_the_results": {"notes": ["in cells 2 and 3 the two interfaces together are rich in the semiconductor's anions, as the search could choose among a face's endings and add atoms; a real contact with fewer to draw on could have another barrier", "at electron barriers under 0.16 eV the Fermi level is inside r²SCAN's own conduction band, whose electrons may hold the barrier up", "the search could add or remove atoms at the chemical potentials given, as if from a reservoir, and the interface energy includes what that gained; had the two crystals been their only source, with pure elements left over or the alloy's proportions shifted, the same cells would give 2.61 J/m², or less if those elements reacted in turn"]}, "run_times": ["structure search with the learned potential PET-MAD, 8 runs (124 to 266 atoms): 402 to 1,160 s each on 16 vCPUs (AMD EPYC, Intel Xeon).", "r²SCAN relaxation in our DFT code, 4 runs (216 to 266 atoms): 480 to 894 s each on 60 vCPUs (AMD EPYC, Intel Xeon).", "r²SCAN single point in our DFT code (216 atoms): 610 s on 60 vCPUs (Intel Xeon).", "r²SCAN single point in our DFT code, 3 runs (254 to 266 atoms): 263 to 393 s each on 60 vCPUs (Intel Xeon)."]}